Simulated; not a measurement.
{"material": "NiZn on β-Ga₂O₃(001)", "family": "contacts to zinc oxide and gallium oxide", "design": {"semiconductor": "beta-Ga2O3", "face": "(001)", "contact": "NiZn"}, "name": "NiZn on β-Ga₂O₃(001)", "semiconductor": "beta-Ga2O3", "semiconductor_face": "(001)", "contact": "NiZn", "contact_structure": "relaxed from COD 1538139", "contact_space_group": "P4/mmm", "spin": "none, so any magnetic order is left out", "terminating_element": null, "segregated_element": null, "method": "Periodic cells of alternating semiconductor and contact, each with two interfaces and its own orientation of the contact, which takes the strain. The learned potential PET-MAD chose each cell's endings and arrangement. The DFT code then relaxed all but the semiconductor's middle in r²SCAN (PAW, 480 eV). A barrier joins r²SCAN's Fermi level to the bulk's HSE06 band edges through the electrostatic potential in that middle. It and the interface energy are means of the cell's two interfaces. The interface energy is against the bulk semiconductor and the strained contact, whose strain energy is the learned potential's, at the chemical potentials given, which are in the middle of any range that is left free, and against the pure element for any added atoms. That with no reservoir has each cell at the potentials that favour it least, of those that the two crystals allow. A relaxation has settled once its forces are under 0.12 eV/Å and the next step promises under 0.03 eV, or once they are under 0.35 eV/Å and two steps have gained under 0.03 eV.", "check_against_measurements": {"summary": "This method failed its comparison with measurements on such contacts. Against published electron barriers of 28 contacts on ZnO and β-Ga₂O₃, it was 0.57 eV off (root mean square), and 0.28 eV too low on average. The difference between two contacts was 0.75 eV off, which is worse than the 0.25 eV of predicting none, as it makes barriers vary with the metal far more than measured ones do. Compounds and interface energies are unchecked. That comparison came before the search was made to favour stoichiometric faces, and a rerun of most of its cases was still worse than predicting none. The calculated gaps of ZnO and β-Ga₂O₃ are only 2.50 and 4.19 eV, against a measured 3.35 (as quoted in Allen's thesis, University of Canterbury, 2008) and 4.88 (as quoted by Mock et al., Physical Review B 96, 245205, 2017), so hole barriers are probably too low. So these values are this method's, and aren't known to be a real contact's.", "properties": {}}, "notes": ["every interface is clean and at 0 K; the search lets the outer 3 to 4 Å of each crystal mix, which for a reactive metal can take up most or all of the contact, as that may be only 11 Å thick", "the search is short and can miss the lowest arrangement, and the barriers have no image lowering or band bending", "the k-mesh is shifted to leave out the zone's centre, so states at a band's very edge aren't sampled; a negative barrier means that the Fermi level lies in the band, and its size is rough", "in choosing the cells, any more or less O than a stoichiometric face has was priced at whichever end of the semiconductor's range of chemical potentials favours it least"], "caution": "Some of these results are doubtful; see the notes after them.", "electron_barrier_eV": 1.14, "hole_barrier_eV": 3.05, "hse06_band_gap_eV": 4.19, "interface_energy_J_per_m2": 1.6, "interface_energy_with_no_reservoir_J_per_m2": 1.79, "values_are": "means over the cells", "cells_without_a_result": 0, "barrier_standard_error_eV": 0.14, "barrier_standard_error_is": "from the 0.27 eV by which such a contact's cells usually scatter", "chemical_potentials_against_the_elements_eV": {"Ga": -2.61, "O": -1.74, "Ni": -0.25, "Zn": -0.25}, "cells": [{"contact_face": "(001)", "contact_strains_percent": [1.9, 1.0], "area_angstrom2": 74.5, "formula": "Ga64Ni40O96Zn50", "electron_barrier_eV": 0.99, "hole_barrier_eV": 3.19, "interface_energy_J_per_m2": 1.44, "k_mesh": [4, 2, 1], "largest_force_eV_per_angstrom": 0.091, "relaxation_settled": true, "thickest_mixed_layer_angstrom": 0.0, "contact_atoms": 90, "contact_atoms_over_3.6_angstrom_from_the_semiconductors": 64, "structure_from_the_learned_potential": {"lattice_angstrom": [[-6.077, 0.0, 0.0], [0.0, -12.256, 0.0], [-0.868, 2.52, 37.327]], "species": ["Zn", "Zn", "Zn", "Zn", "Zn", "Zn", "Zn", "Zn", "Zn", "Zn", "Ni", "Ni", "Ni", "Ni", "Ni", "Ni", "Ni", "Ni", "Ni", "Ni", "Zn", "Zn", "Zn", "Zn", "Zn", "Zn", "Zn", "Zn", "Zn", "Zn", "O", "O", "O", "O", "Ga", "Ga", "Ga", "Ga", "O", "O", "O", "O", "Ga", "Ga", "Ga", "Ga", "O", "O", "O", "O", "O", "O", "O", "O", "Ga", "Ga", "Ga", "Ga", "O", "O", "O", "O", "Ga", "Ga", "Ga", "Ga", "O", "O", "O", "O", "O", "O", "O", "O", "Ga", "Ga", "Ga", "Ga", "O", "O", "O", "O", "Ga", "Ga", "Ga", "Ga", "O", "O", "O", "O", "O", "O", "O", "O", "Ga", "Ga", "Ga", "Ga", "O", "O", "O", "O", "Ga", "Ga", "Ga", "Ga", "O", "O", "O", "O", "O", "O", "O", "O", "Ga", "Ga", "Ga", "Ga", "O", "O", "O", "O", "Ga", "Ga", "Ga", "Ga", "O", "O", "O", "O", "O", "O", "O", "O", "Ga", "Ga", "Ga", "Ga", "O", "O", "O", "O", "Ga", "Ga", "Ga", "Ga", "O", "O", "O", "O", "O", "O", "O", "O", "Ga", "Ga", "Ga", "Ga", "O", "O", "O", "O", "Ga", "Ga", "Ga", "Ga", "O", "O", "O", "O", "O", "O", "O", "O", "Ga", "Ga", "Ga", "Ga", "O", "O", "O", "O", "Ga", "Ga", "Ga", "Ga", "O", "O", "O", "O", "Zn", "Zn", "Zn", "Zn", "Zn", "Zn", "Zn", "Zn", "Zn", "Zn", "Ni", "Ni", "Ni", "Ni", "Ni", "Ni", "Ni", "Ni", "Ni", "Ni", "Zn", "Zn", "Zn", "Zn", "Zn", "Zn", "Zn", "Zn", "Zn", "Zn", "Ni", "Ni", "Ni", "Ni", "Ni", "Ni", "Ni", "Ni", "Ni", "Ni", "Zn", "Zn", "Zn", "Zn", "Zn", "Zn", "Zn", "Zn", "Zn", "Zn", "Ni", "Ni", "Ni", "Ni", "Ni", "Ni", "Ni", "Ni", "Ni", "Ni"], "cartesian_positions_angstrom": [[-0.516, -0.788, -15.636], [-4.134, -11.798, -15.583], [-4.098, -5.716, -15.584], [-1.675, -10.574, -15.571], [-1.656, -4.498, -15.576], [-2.928, -2.03, -15.581], [-5.321, -3.268, -15.593], [-2.882, -8.158, -15.51], [-0.464, -6.956, -15.496], [-5.348, -9.366, -15.463], [-4.807, -1.348, -14.103], [-1.094, -2.629, -14.064], [-2.298, -0.189, -14.046], [-3.475, -3.919, -14.033], [-5.988, -11.279, -14.001], [-4.678, -7.467, -13.97], [-3.435, -10.054, -13.973], [-2.266, -6.297, -13.971], [-5.91, -5.086, -13.97], [-1.146, -8.789, -13.824], [-2.973, -1.999, -12.59], [-5.278, -3.164, -12.561], [-5.28, -9.378, -12.543], [-4.179, -11.857, -12.472], [-4.077, -5.633, -12.389], [-1.658, -10.75, -12.348], [-0.457, -6.947, -12.349], [-1.614, -4.419, -12.352], [-2.968, -8.109, -12.284], [-0.559, -0.945, -12.275], [-1.393, -12.033, -10.789], [-3.156, -6.006, -10.713], [-0.079, -6.062, -10.678], [-4.492, -12.134, -10.629], [-3.125, -2.702, -10.244], [-1.497, -8.829, -10.198], [-0.053, -2.692, -10.203], [-4.406, -8.846, -10.149], [-1.58, -3.825, -10.13], [-6.004, -9.826, -10.007], [-4.632, -3.772, -9.905], [-2.941, -9.948, -9.786], [-1.589, -5.7, -9.508], [-6.01, -11.751, -9.499], [-2.98, -11.834, -9.489], [-4.625, -5.676, -9.477], [-0.014, -1.433, -8.834], [-3.005, -1.452, -8.837], [-1.545, -7.569, -8.819], [-4.557, -7.572, -8.797], [-1.484, -11.639, -8.13], [-3.045, -5.499, -8.12], [-0.024, -5.507, -8.116], [-4.556, -11.641, -8.087], [-1.502, -1.289, -7.422], [-4.55, -1.279, -7.412], [-0.013, -7.411, -7.411], [-3.053, -7.407, -7.398], [-1.509, -3.209, -7.184], [-0.011, -9.327, -7.148], [-4.551, -3.19, -7.129], [-3.05, -9.313, -7.081], [-1.531, -10.308, -6.804], [-6.068, -4.177, -6.8], [-3.03, -4.17, -6.802], [-4.568, -10.304, -6.785], [-4.573, -7.03, -6.26], [-3.022, -0.926, -6.272], [-1.526, -7.038, -6.264], [0.005, -0.93, -6.266], [-4.562, -10.78, -5.024], [-3.035, -4.638, -5.036], [-1.519, -10.776, -5.035], [-0.001, -4.638, -5.034], [-4.557, -7.505, -4.484], [-3.038, -1.377, -4.484], [-1.519, -7.505, -4.484], [0.0, -1.377, -4.484], [-4.557, -2.371, -4.196], [-3.038, -8.498, -4.196], [-1.519, -2.371, -4.196], [0.0, -8.498, -4.196], [-4.557, -4.28, -3.866], [-3.038, -10.408, -3.866], [-1.519, -4.28, -3.866], [0.0, -10.408, -3.866], [-4.557, -6.171, -3.178], [-3.038, -0.043, -3.178], [-1.519, -6.171, -3.178], [0.0, -0.043, -3.178], [-4.557, -10.242, -2.462], [-3.038, -4.115, -2.462], [-1.519, -10.242, -2.462], [0.0, -4.115, -2.462], [-4.557, -12.133, -1.775], [-3.038, -6.005, -1.775], [-1.519, -12.133, -1.775], [0.0, -6.005, -1.775], [-4.557, -1.787, -1.445], [-3.038, -7.915, -1.445], [-1.519, -1.787, -1.445], [0.0, -7.915, -1.445], [-4.557, -8.908, -1.156], [-3.038, -2.78, -1.156], [-1.519, -8.908, -1.156], [0.0, -2.78, -1.156], [-4.557, -5.652, -0.616], [-3.038, -11.78, -0.616], [-1.519, -5.652, -0.616], [0.0, -11.78, -0.616], [-4.557, -9.376, 0.616], [-3.038, -3.248, 0.616], [-1.519, -9.376, 0.616], [0.0, -3.248, 0.616], [-4.557, -6.119, 1.156], [-3.038, -12.247, 1.156], [-1.519, -6.119, 1.156], [0.0, -12.247, 1.156], [-4.557, -0.985, 1.445], [-3.038, -7.113, 1.445], [-1.519, -0.985, 1.445], [0.0, -7.113, 1.445], [-4.557, -2.894, 1.775], [-3.038, -9.022, 1.775], [-1.519, -2.894, 1.775], [0.0, -9.022, 1.775], [-4.557, -4.785, 2.462], [-3.038, -10.913, 2.462], [-1.519, -4.785, 2.462], [0.0, -10.913, 2.462], [-4.557, -8.857, 3.178], [-3.038, -2.729, 3.178], [-1.519, -8.857, 3.178], [0.0, -2.729, 3.178], [-4.557, -10.747, 3.866], [-3.038, -4.619, 3.866], [-1.519, -10.747, 3.866], [0.0, -4.619, 3.866], [-4.557, -0.401, 4.196], [-3.038, -6.529, 4.196], [-1.519, -0.401, 4.196], [0.0, -6.529, 4.196], [-4.557, -7.522, 4.484], [-3.038, -1.394, 4.484], [-1.519, -7.522, 4.484], [0.0, -1.394, 4.484], [-4.553, -4.246, 5.024], [-3.038, -10.388, 5.034], [-1.52, -4.25, 5.036], [-0.003, -10.388, 5.036], [-4.542, -7.996, 6.261], [-3.044, -1.838, 6.266], [-1.514, -7.988, 6.264], [-0.016, -1.844, 6.272], [-4.546, -4.723, 6.784], [-0.007, -10.856, 6.801], [-3.046, -10.85, 6.8], [-1.507, -4.719, 6.804], [-6.064, -5.715, 7.077], [-4.563, -11.837, 7.129], [-3.028, -5.7, 7.15], [-1.529, -11.818, 7.184], [-6.064, -7.62, 7.398], [-4.566, -1.492, 7.412], [-3.026, -7.615, 7.412], [-1.538, -1.482, 7.421], [-4.558, -3.386, 8.086], [-6.07, -9.527, 8.119], [-3.015, -9.52, 8.118], [-1.557, -3.387, 8.128], [-4.561, -7.455, 8.798], [-1.496, -7.457, 8.82], [-0.036, -1.318, 8.834], [-3.027, -1.338, 8.834], [-4.494, -9.351, 9.478], [-0.061, -3.191, 9.486], [-3.106, -3.274, 9.5], [-1.452, -9.326, 9.506], [-0.097, -5.079, 9.775], [-4.482, -11.254, 9.911], [-3.11, -5.2, 10.018], [-1.458, -11.2, 10.138], [-4.71, -6.177, 10.144], [-1.537, -6.196, 10.2], [-2.984, -0.079, 10.203], [-5.989, -0.071, 10.242], [-4.625, -2.894, 10.624], [-2.961, -8.958, 10.679], [-5.962, -9.026, 10.713], [-1.642, -2.992, 10.787], [-2.468, -1.81, 12.274], [-0.066, -6.896, 12.289], [-1.412, -10.591, 12.34], [-2.575, -8.063, 12.344], [-1.367, -4.265, 12.347], [-5.032, -9.372, 12.391], [-4.929, -3.148, 12.47], [-3.832, -11.845, 12.555], [-3.825, -5.628, 12.53], [-0.059, -0.754, 12.589], [-1.889, -6.223, 13.826], [-3.192, -9.928, 13.965], [-0.767, -8.716, 13.97], [-4.425, -7.54, 13.966], [-5.666, -4.956, 13.971], [-3.119, -3.735, 13.997], [-5.631, -11.093, 14.031], [-1.936, -0.123, 14.059], [-0.731, -2.568, 14.043], [-4.299, -1.407, 14.098], [-3.758, -5.643, 15.465], [-2.566, -8.054, 15.496], [-0.148, -6.852, 15.508], [-3.785, -11.742, 15.591], [-0.102, -0.723, 15.582], [-1.374, -10.513, 15.576], [-1.354, -4.436, 15.569], [-5.008, -9.293, 15.58], [-4.971, -3.21, 15.582], [-2.513, -1.965, 15.634], [-1.968, -6.26, 17.101], [-5.571, -5.049, 17.084], [-3.161, -3.84, 17.115], [-0.768, -8.666, 17.104], [-4.376, -7.438, 17.078], [-1.939, -0.104, 17.137], [-5.619, -11.132, 17.131], [-3.173, -9.884, 17.117], [-0.696, -2.592, 17.13], [-4.373, -1.361, 17.131], [-3.772, -5.643, 18.679], [-1.318, -4.433, 18.649], [-4.967, -3.221, 18.68], [-2.578, -8.057, 18.677], [-0.125, -6.847, 18.646], [-3.779, -11.749, 18.652], [-1.357, -10.505, 18.674], [-5.006, -9.269, 18.646], [-2.539, -1.984, 18.653], [-0.118, -0.741, 18.675], [-1.928, -6.232, 20.224], [-5.597, -5.055, 20.248], [-3.128, -3.827, 20.222], [-0.735, -8.65, 20.212], [-4.403, -7.442, 20.241], [-1.958, -0.133, 20.191], [-5.6, -11.131, 20.195], [-3.201, -9.9, 20.196], [-0.724, -2.609, 20.21], [-4.354, -1.359, 20.196]]}, "structure_relaxed_in_r2scan": {"lattice_angstrom": [[-6.077, 0.0, 0.0], [0.0, -12.256, 0.0], [-0.962, 2.451, 37.432]], "species": ["Zn", "Zn", "Zn", "Zn", "Zn", "Zn", "Zn", "Zn", "Zn", "Zn", "Ni", "Ni", "Ni", "Ni", "Ni", "Ni", "Ni", "Ni", "Ni", "Ni", "Zn", "Zn", "Zn", "Zn", "Zn", "Zn", "Zn", "Zn", "Zn", "Zn", "O", "O", "O", "O", "Ga", "Ga", "Ga", "Ga", "O", "O", "O", "O", "Ga", "Ga", "Ga", "Ga", "O", "O", "O", "O", "O", "O", "O", "O", "Ga", "Ga", "Ga", "Ga", "O", "O", "O", "O", "Ga", "Ga", "Ga", "Ga", "O", "O", "O", "O", "O", "O", "O", "O", "Ga", "Ga", "Ga", "Ga", "O", "O", "O", "O", "Ga", "Ga", "Ga", "Ga", "O", "O", "O", "O", "O", "O", "O", "O", "Ga", "Ga", "Ga", "Ga", "O", "O", "O", "O", "Ga", "Ga", "Ga", "Ga", "O", "O", "O", "O", "O", "O", "O", "O", "Ga", "Ga", "Ga", "Ga", "O", "O", "O", "O", "Ga", "Ga", "Ga", "Ga", "O", "O", "O", "O", "O", "O", "O", "O", "Ga", "Ga", "Ga", "Ga", "O", "O", "O", "O", "Ga", "Ga", "Ga", "Ga", "O", "O", "O", "O", "O", "O", "O", "O", "Ga", "Ga", "Ga", "Ga", "O", "O", "O", "O", "Ga", "Ga", "Ga", "Ga", "O", "O", "O", "O", "O", "O", "O", "O", "Ga", "Ga", "Ga", "Ga", "O", "O", "O", "O", "Ga", "Ga", "Ga", "Ga", "O", "O", "O", "O", "Zn", "Zn", "Zn", "Zn", "Zn", "Zn", "Zn", "Zn", "Zn", "Zn", "Ni", "Ni", "Ni", "Ni", "Ni", "Ni", "Ni", "Ni", "Ni", "Ni", "Zn", "Zn", "Zn", "Zn", "Zn", "Zn", "Zn", "Zn", "Zn", "Zn", "Ni", "Ni", "Ni", "Ni", "Ni", "Ni", "Ni", "Ni", "Ni", "Ni", "Zn", "Zn", "Zn", "Zn", "Zn", "Zn", "Zn", "Zn", "Zn", "Zn", "Ni", "Ni", "Ni", "Ni", "Ni", "Ni", "Ni", "Ni", "Ni", "Ni"], "cartesian_positions_angstrom": [[-0.466, -0.737, -15.661], [-4.08, -11.76, -15.62], [-4.028, -5.674, -15.614], [-1.615, -10.539, -15.606], [-1.6, -4.452, -15.592], [-2.875, -1.985, -15.606], [-5.266, -3.219, -15.613], [-2.825, -8.116, -15.542], [-0.388, -6.907, -15.531], [-5.286, -9.319, -15.496], [-4.759, -1.296, -14.126], [-1.038, -2.565, -14.089], [-2.265, -0.143, -14.05], [-3.428, -3.867, -14.052], [-5.934, -11.224, -14.013], [-4.602, -7.424, -13.989], [-3.381, -10.018, -14.02], [-2.192, -6.27, -13.987], [-5.829, -5.039, -13.984], [-1.073, -8.744, -13.883], [-2.945, -1.977, -12.605], [-5.252, -3.103, -12.578], [-5.195, -9.299, -12.584], [-4.147, -11.81, -12.479], [-3.963, -5.607, -12.424], [-1.595, -10.676, -12.367], [-0.38, -6.894, -12.376], [-1.55, -4.36, -12.407], [-2.871, -8.127, -12.285], [-0.554, -0.907, -12.284], [-1.401, -11.989, -10.796], [-3.19, -6.025, -10.694], [-0.107, -6.097, -10.65], [-4.497, -12.096, -10.637], [-3.138, -2.703, -10.27], [-1.548, -8.85, -10.166], [-0.049, -2.705, -10.219], [-4.469, -8.866, -10.167], [-1.588, -3.838, -10.172], [-6.058, -9.831, -9.889], [-4.631, -3.781, -9.877], [-3.001, -9.941, -9.711], [-1.62, -5.711, -9.518], [-6.019, -11.743, -9.493], [-2.988, -11.828, -9.493], [-4.655, -5.693, -9.48], [-0.023, -1.434, -8.844], [-3.015, -1.454, -8.842], [-1.569, -7.572, -8.79], [-4.578, -7.582, -8.785], [-1.499, -11.644, -8.115], [-3.061, -5.497, -8.117], [-0.041, -5.505, -8.111], [-4.571, -11.65, -8.073], [-1.51, -1.285, -7.432], [-4.557, -1.278, -7.42], [-0.026, -7.406, -7.414], [-3.065, -7.402, -7.403], [-1.516, -3.206, -7.185], [-0.02, -9.317, -7.095], [-4.558, -3.184, -7.116], [-3.057, -9.305, -7.04], [-1.54, -10.306, -6.8], [-6.075, -4.174, -6.805], [-3.038, -4.167, -6.809], [-4.575, -10.301, -6.786], [-4.581, -7.027, -6.252], [-3.029, -0.94, -6.269], [-1.536, -7.034, -6.253], [-0.003, -0.945, -6.265], [-4.563, -10.776, -5.017], [-3.036, -4.621, -5.033], [-1.52, -10.774, -5.026], [-0.003, -4.623, -5.03], [-4.557, -7.505, -4.484], [-3.038, -1.377, -4.484], [-1.519, -7.505, -4.484], [0.0, -1.377, -4.484], [-4.557, -2.371, -4.196], [-3.038, -8.498, -4.196], [-1.519, -2.371, -4.196], [0.0, -8.498, -4.196], [-4.557, -4.28, -3.866], [-3.038, -10.408, -3.866], [-1.519, -4.28, -3.866], [0.0, -10.408, -3.866], [-4.557, -6.171, -3.178], [-3.038, -0.043, -3.178], [-1.519, -6.171, -3.178], [0.0, -0.043, -3.178], [-4.557, -10.242, -2.462], [-3.038, -4.115, -2.462], [-1.519, -10.242, -2.462], [0.0, -4.115, -2.462], [-4.557, -12.133, -1.775], [-3.038, -6.005, -1.775], [-1.519, -12.133, -1.775], [0.0, -6.005, -1.775], [-4.557, -1.787, -1.445], [-3.038, -7.915, -1.445], [-1.519, -1.787, -1.445], [0.0, -7.915, -1.445], [-4.557, -8.908, -1.156], [-3.038, -2.78, -1.156], [-1.519, -8.908, -1.156], [0.0, -2.78, -1.156], [-4.557, -5.652, -0.616], [-3.038, -11.78, -0.616], [-1.519, -5.652, -0.616], [0.0, -11.78, -0.616], [-4.557, -9.376, 0.616], [-3.038, -3.248, 0.616], [-1.519, -9.376, 0.616], [0.0, -3.248, 0.616], [-4.557, -6.119, 1.156], [-3.038, -12.247, 1.156], [-1.519, -6.119, 1.156], [0.0, -12.247, 1.156], [-4.557, -0.985, 1.445], [-3.038, -7.113, 1.445], [-1.519, -0.985, 1.445], [0.0, -7.113, 1.445], [-4.557, -2.894, 1.775], [-3.038, -9.022, 1.775], [-1.519, -2.894, 1.775], [0.0, -9.022, 1.775], [-4.557, -4.785, 2.462], [-3.038, -10.913, 2.462], [-1.519, -4.785, 2.462], [0.0, -10.913, 2.462], [-4.557, -8.857, 3.178], [-3.038, -2.729, 3.178], [-1.519, -8.857, 3.178], [0.0, -2.729, 3.178], [-4.557, -10.747, 3.866], [-3.038, -4.619, 3.866], [-1.519, -10.747, 3.866], [0.0, -4.619, 3.866], [-4.557, -0.401, 4.196], [-3.038, -6.529, 4.196], [-1.519, -0.401, 4.196], [0.0, -6.529, 4.196], [-4.557, -7.522, 4.484], [-3.038, -1.394, 4.484], [-1.519, -7.522, 4.484], [0.0, -1.394, 4.484], [-4.552, -4.252, 5.017], [-3.035, -10.404, 5.03], [-1.518, -4.254, 5.026], [-0.002, -10.405, 5.033], [-4.531, -7.998, 6.253], [-3.033, -1.827, 6.264], [-1.5, -7.991, 6.253], [-0.007, -1.832, 6.269], [-4.538, -4.725, 6.786], [0.002, -10.858, 6.808], [-3.038, -10.852, 6.804], [-1.496, -4.72, 6.8], [-6.055, -5.72, 7.04], [-4.554, -11.841, 7.114], [-3.016, -5.708, 7.098], [-1.52, -11.82, 7.182], [-6.046, -7.623, 7.402], [-4.555, -1.492, 7.419], [-3.009, -7.618, 7.414], [-1.526, -1.485, 7.43], [-4.54, -3.376, 8.072], [-6.05, -9.528, 8.114], [-2.993, -9.52, 8.11], [-1.537, -3.381, 8.115], [-4.533, -7.443, 8.785], [-1.465, -7.452, 8.791], [-0.018, -1.314, 8.837], [-3.009, -1.335, 8.84], [-4.453, -9.334, 9.478], [-0.045, -3.195, 9.491], [-3.09, -3.28, 9.493], [-1.413, -9.313, 9.515], [-0.036, -5.082, 9.713], [-4.471, -11.245, 9.875], [-3.055, -5.193, 9.905], [-1.441, -11.185, 10.162], [-4.646, -6.161, 10.166], [-1.486, -6.176, 10.17], [-2.977, -0.064, 10.216], [-5.967, -0.063, 10.264], [-4.611, -2.924, 10.632], [-2.924, -8.927, 10.651], [-5.917, -9.007, 10.692], [-1.628, -3.028, 10.792], [-2.455, -1.835, 12.278], [-0.132, -6.873, 12.285], [-1.453, -10.64, 12.396], [-2.621, -8.104, 12.366], [-1.412, -4.322, 12.367], [-5.115, -9.392, 12.418], [-4.94, -3.186, 12.478], [-3.831, -11.895, 12.576], [-3.884, -5.695, 12.577], [-0.064, -0.768, 12.602], [-1.931, -6.255, 13.874], [-3.247, -9.958, 13.976], [-0.811, -8.73, 13.981], [-4.475, -7.574, 13.981], [-5.698, -4.979, 14.015], [-3.149, -3.771, 14.009], [-5.653, -11.132, 14.046], [-1.966, -0.174, 14.085], [-0.742, -2.597, 14.047], [-4.323, -1.445, 14.122], [-3.792, -5.678, 15.49], [-2.613, -8.089, 15.524], [-0.177, -6.881, 15.532], [-3.813, -11.776, 15.607], [-0.127, -0.754, 15.601], [-1.401, -10.543, 15.587], [-1.387, -4.457, 15.599], [-5.049, -9.321, 15.605], [-5.0, -3.236, 15.615], [-2.537, -2.001, 15.655], [-1.997, -6.288, 17.127], [-5.608, -5.078, 17.117], [-3.198, -3.867, 17.139], [-0.801, -8.688, 17.125], [-4.412, -7.466, 17.12], [-1.973, -0.133, 17.169], [-5.649, -11.167, 17.157], [-3.205, -9.919, 17.126], [-0.723, -2.61, 17.155], [-4.394, -1.378, 17.168], [-3.798, -5.666, 18.723], [-1.35, -4.45, 18.7], [-5.0, -3.24, 18.736], [-2.61, -8.092, 18.724], [-0.162, -6.876, 18.702], [-3.81, -11.769, 18.704], [-1.393, -10.525, 18.716], [-5.037, -9.303, 18.689], [-2.568, -2.016, 18.709], [-0.151, -0.772, 18.721], [-1.963, -6.255, 20.297], [-5.626, -5.078, 20.305], [-3.159, -3.854, 20.3], [-0.764, -8.676, 20.285], [-4.43, -7.466, 20.306], [-1.988, -0.153, 20.257], [-5.644, -11.164, 20.257], [-3.239, -9.933, 20.27], [-0.756, -2.623, 20.299], [-4.388, -1.375, 20.268]]}}, {"contact_face": "(100)", "contact_strains_percent": [2.7, -6.3], "area_angstrom2": 74.5, "formula": "Ga64Ni38O96Zn45", "electron_barrier_eV": 1.21, "hole_barrier_eV": 2.98, "interface_energy_J_per_m2": 1.65, "k_mesh": [4, 2, 1], "largest_force_eV_per_angstrom": 0.03, "relaxation_settled": true, "thickest_mixed_layer_angstrom": 0.0, "contact_atoms": 83, "contact_atoms_over_3.6_angstrom_from_the_semiconductors": 51, "structure_from_the_learned_potential": {"lattice_angstrom": [[-1.519, 6.128, 0.0], [-12.153, 0.0, 0.0], [3.185, -2.809, 36.287]], "species": ["Zn", "Zn", "Zn", "Zn", "Zn", "Zn", "Zn", "Zn", "Zn", "Ni", "Ni", "Ni", "Ni", "Ni", "Ni", "Ni", "Ni", "Ni", "Zn", "Zn", "Zn", "Zn", "Zn", "Zn", "Zn", "Zn", "Zn", "Ni", "O", "O", "O", "O", "Ga", "Ga", "Ga", "Ga", "O", "O", "O", "O", "Ga", "Ga", "Ga", "Ga", "O", "O", "O", "O", "O", "O", "O", "O", "Ga", "Ga", "Ga", "Ga", "O", "O", "O", "O", "Ga", "Ga", "Ga", "Ga", "O", "O", "O", "O", "O", "O", "O", "O", "Ga", "Ga", "Ga", "Ga", "O", "O", "O", "O", "Ga", "Ga", "Ga", "Ga", "O", "O", "O", "O", "O", "O", "O", "O", "Ga", "Ga", "Ga", "Ga", "O", "O", "O", "O", "Ga", "Ga", "Ga", "Ga", "O", "O", "O", "O", "O", "O", "O", "O", "Ga", "Ga", "Ga", "Ga", "O", "O", "O", "O", "Ga", "Ga", "Ga", "Ga", "O", "O", "O", "O", "O", "O", "O", "O", "Ga", "Ga", "Ga", "Ga", "O", "O", "O", "O", "Ga", "Ga", "Ga", "Ga", "O", "O", "O", "O", "O", "O", "O", "O", "Ga", "Ga", "Ga", "Ga", "O", "O", "O", "O", "Ga", "Ga", "Ga", "Ga", "O", "O", "O", "O", "O", "O", "O", "O", "Ga", "Ga", "Ga", "Ga", "O", "O", "O", "O", "Ga", "Ga", "Ga", "Ga", "O", "O", "O", "O", "Ni", "Zn", "Zn", "Zn", "Zn", "Zn", "Zn", "Zn", "Zn", "Zn", "Ni", "Ni", "Ni", "Ni", "Ni", "Ni", "Ni", "Ni", "Ni", "Zn", "Zn", "Zn", "Zn", "Zn", "Zn", "Zn", "Zn", "Zn", "Ni", "Ni", "Ni", "Ni", "Ni", "Ni", "Ni", "Ni", "Ni", "Zn", "Zn", "Zn", "Zn", "Zn", "Zn", "Zn", "Zn", "Zn", "Ni", "Ni", "Ni", "Ni", "Ni", "Ni", "Ni", "Ni", "Ni"], "cartesian_positions_angstrom": [[-6.191, 5.13, -15.394], [-2.21, 5.021, -15.391], [-2.548, 0.991, -15.404], [-6.514, 1.083, -15.365], [-4.383, 3.043, -15.398], [-12.449, 3.04, -15.338], [-8.446, 3.138, -15.296], [-10.575, 1.108, -15.272], [-10.243, 5.157, -15.257], [-0.528, 0.853, -14.028], [-12.359, 5.103, -14.005], [-4.222, 5.136, -13.999], [-6.366, 3.106, -13.978], [-8.103, 5.244, -13.969], [-2.404, 2.975, -14.003], [-8.498, 1.103, -13.939], [-4.526, 0.999, -13.916], [-10.456, 3.198, -13.728], [-12.593, 2.759, -12.669], [-4.361, 3.112, -12.634], [-8.333, 3.172, -12.569], [-10.556, 1.014, -12.529], [-2.482, 0.996, -12.4], [-6.54, 1.135, -12.339], [-2.316, 5.016, -12.372], [-9.875, 5.252, -12.308], [-6.159, 5.09, -12.298], [-12.109, 4.718, -11.66], [-1.541, 0.084, -10.788], [-7.581, 0.193, -10.749], [-4.574, 0.085, -10.696], [-10.627, 0.234, -10.683], [-10.718, 3.424, -10.194], [-4.538, 3.369, -10.188], [-1.435, 3.415, -10.19], [-7.6, 3.404, -10.174], [-2.967, 2.34, -10.005], [-9.174, 2.414, -9.918], [-6.082, 2.333, -9.921], [-12.154, 2.302, -9.754], [-3.048, 0.413, -9.516], [-6.064, 0.432, -9.483], [-12.196, 0.437, -9.491], [-9.096, 0.514, -9.472], [-4.553, 4.657, -8.832], [-10.619, 4.723, -8.822], [-1.536, 4.704, -8.819], [-7.602, 4.682, -8.814], [-1.55, 0.604, -8.126], [-7.589, 0.638, -8.124], [-4.546, 0.616, -8.121], [-10.624, 0.62, -8.094], [-9.122, 4.842, -7.414], [-6.076, 4.837, -7.408], [-3.041, 4.836, -7.409], [-12.149, 4.868, -7.4], [-3.038, 2.923, -7.15], [-9.115, 2.934, -7.123], [-6.072, 2.928, -7.127], [-12.158, 2.956, -7.088], [-1.517, 1.946, -6.808], [-4.554, 1.942, -6.798], [-10.641, 1.958, -6.794], [-7.595, 1.956, -6.79], [-1.527, 5.22, -6.263], [-10.626, 5.223, -6.259], [-7.597, 5.214, -6.268], [-4.56, 5.204, -6.267], [-10.634, 1.481, -5.028], [-7.594, 1.48, -5.029], [-4.557, 1.479, -5.032], [-1.522, 1.48, -5.037], [-1.519, 4.751, -4.484], [-10.634, 4.751, -4.484], [-7.596, 4.751, -4.484], [-4.557, 4.751, -4.484], [-12.153, 3.757, -4.196], [-9.115, 3.757, -4.196], [-6.076, 3.757, -4.196], [-3.038, 3.757, -4.196], [-12.153, 1.848, -3.866], [-9.115, 1.848, -3.866], [-6.076, 1.848, -3.866], [-3.038, 1.848, -3.866], [-1.519, 6.085, -3.178], [-10.634, 6.085, -3.178], [-7.596, 6.085, -3.178], [-4.557, 6.085, -3.178], [-10.634, 2.013, -2.462], [-7.596, 2.013, -2.462], [-4.557, 2.013, -2.462], [-1.519, 2.013, -2.462], [-10.634, 0.123, -1.775], [-7.596, 0.123, -1.775], [-4.557, 0.123, -1.775], [-1.519, 0.123, -1.775], [-12.153, 4.341, -1.445], [-9.115, 4.341, -1.445], [-6.076, 4.341, -1.445], [-3.038, 4.341, -1.445], [-10.634, 3.348, -1.156], [-7.596, 3.348, -1.156], [-4.557, 3.348, -1.156], [-1.519, 3.348, -1.156], [-12.153, 0.476, -0.616], [-9.115, 0.476, -0.616], [-6.076, 0.476, -0.616], [-3.038, 0.476, -0.616], [-10.634, 2.88, 0.616], [-7.596, 2.88, 0.616], [-4.557, 2.88, 0.616], [-1.519, 2.88, 0.616], [-12.153, 0.008, 1.156], [-9.115, 0.008, 1.156], [-6.076, 0.008, 1.156], [-3.038, 0.008, 1.156], [-12.153, 5.143, 1.445], [-9.115, 5.143, 1.445], [-6.076, 5.143, 1.445], [-3.038, 5.143, 1.445], [-12.153, 3.233, 1.775], [-9.115, 3.233, 1.775], [-6.076, 3.233, 1.775], [-3.038, 3.233, 1.775], [-12.153, 1.343, 2.462], [-9.115, 1.343, 2.462], [-6.076, 1.343, 2.462], [-3.038, 1.343, 2.462], [-10.634, 3.399, 3.178], [-7.596, 3.399, 3.178], [-4.557, 3.399, 3.178], [-1.519, 3.399, 3.178], [-10.634, 1.509, 3.866], [-7.596, 1.509, 3.866], [-4.557, 1.509, 3.866], [-1.519, 1.509, 3.866], [-12.153, 5.727, 4.196], [-9.115, 5.727, 4.196], [-6.076, 5.727, 4.196], [-3.038, 5.727, 4.196], [-10.634, 4.734, 4.484], [-7.596, 4.734, 4.484], [-4.557, 4.734, 4.484], [-1.519, 4.734, 4.484], [-12.15, 1.877, 5.037], [-9.115, 1.878, 5.032], [-6.078, 1.877, 5.03], [-3.039, 1.876, 5.029], [-10.632, 4.283, 6.267], [-7.595, 4.273, 6.269], [-4.566, 4.264, 6.26], [-1.511, 4.265, 6.263], [-6.075, 1.4, 6.79], [-3.03, 1.398, 6.794], [-9.117, 1.414, 6.798], [-12.154, 1.41, 6.808], [-1.513, 0.4, 7.087], [-7.599, 0.429, 7.128], [-4.556, 0.422, 7.123], [-10.633, 0.434, 7.15], [-3.043, 4.616, 7.4], [-12.151, 4.65, 7.409], [-9.117, 4.648, 7.408], [-6.07, 4.641, 7.416], [-3.048, 2.737, 8.094], [-9.126, 2.741, 8.12], [-12.124, 2.752, 8.124], [-6.083, 2.718, 8.124], [-7.591, 4.802, 8.815], [-1.504, 4.78, 8.819], [-10.641, 4.83, 8.83], [-4.573, 4.76, 8.827], [-4.577, 2.841, 9.472], [-1.477, 2.919, 9.49], [-7.611, 2.924, 9.482], [-10.627, 2.947, 9.512], [-1.516, 1.053, 9.753], [-7.589, 1.025, 9.928], [-4.496, 0.941, 9.918], [-10.707, 1.02, 10.005], [-7.589, 6.081, 10.172], [-1.599, 6.069, 10.188], [-10.654, 6.119, 10.188], [-4.471, 6.063, 10.195], [-3.044, 3.124, 10.681], [-9.102, 3.272, 10.693], [-6.091, 3.159, 10.747], [-12.13, 3.272, 10.788], [-3.079, 4.768, 11.665], [-5.313, 4.222, 12.301], [-9.009, 4.389, 12.295], [-12.862, 4.466, 12.37], [-7.118, 2.206, 12.342], [-11.168, 2.354, 12.388], [-3.093, 2.343, 12.528], [-5.329, 0.178, 12.561], [-9.289, 0.235, 12.63], [-1.052, 0.596, 12.663], [-3.193, 0.144, 13.696], [-9.124, 2.348, 13.916], [-5.153, 2.245, 13.936], [-11.243, 0.379, 14.004], [-7.07, 4.233, 13.969], [-7.286, 0.24, 13.984], [-10.945, 4.338, 13.994], [-2.8, 4.373, 14.005], [-0.96, 2.498, 14.026], [-4.923, 4.325, 15.247], [-3.073, 2.237, 15.261], [-5.196, 0.214, 15.29], [-1.203, 0.31, 15.331], [-7.135, 2.267, 15.364], [-9.267, 0.303, 15.402], [-11.099, 2.359, 15.406], [-12.955, 4.458, 15.39], [-8.98, 4.345, 15.396], [-11.299, 0.312, 16.782], [-1.024, 2.333, 16.731], [-3.228, 0.223, 16.718], [-2.894, 4.318, 16.69], [-5.088, 2.29, 16.71], [-7.227, 0.266, 16.768], [-6.924, 4.341, 16.741], [-9.096, 2.341, 16.834], [-10.949, 4.386, 16.823], [-9.258, 0.292, 18.192], [-11.134, 2.316, 18.167], [-1.205, 0.247, 18.094], [-13.005, 4.349, 18.12], [-3.065, 2.281, 18.084], [-5.23, 0.272, 18.142], [-4.909, 4.338, 18.108], [-7.07, 2.332, 18.174], [-8.916, 4.389, 18.202], [-11.319, 0.225, 19.504], [-1.035, 2.279, 19.467], [-3.232, 0.273, 19.516], [-2.886, 4.325, 19.455], [-5.055, 2.33, 19.542], [-7.232, 0.319, 19.568], [-6.89, 4.381, 19.57], [-9.087, 2.348, 19.592], [-10.96, 4.331, 19.552]]}, "structure_relaxed_in_r2scan": {"lattice_angstrom": [[-1.519, 6.128, 0.0], [-12.153, 0.0, 0.0], [3.165, -2.787, 36.357]], "species": ["Zn", "Zn", "Zn", "Zn", "Zn", "Zn", "Zn", "Zn", "Zn", "Ni", "Ni", "Ni", "Ni", "Ni", "Ni", "Ni", "Ni", "Ni", "Zn", "Zn", "Zn", "Zn", "Zn", "Zn", "Zn", "Zn", "Zn", "Ni", "O", "O", "O", "O", "Ga", "Ga", "Ga", "Ga", "O", "O", "O", "O", "Ga", "Ga", "Ga", "Ga", "O", "O", "O", "O", "O", "O", "O", "O", "Ga", "Ga", "Ga", "Ga", "O", "O", "O", "O", "Ga", "Ga", "Ga", "Ga", "O", "O", "O", "O", "O", "O", "O", "O", "Ga", "Ga", "Ga", "Ga", "O", "O", "O", "O", "Ga", "Ga", "Ga", "Ga", "O", "O", "O", "O", "O", "O", "O", "O", "Ga", "Ga", "Ga", "Ga", "O", "O", "O", "O", "Ga", "Ga", "Ga", "Ga", "O", "O", "O", "O", "O", "O", "O", "O", "Ga", "Ga", "Ga", "Ga", "O", "O", "O", "O", "Ga", "Ga", "Ga", "Ga", "O", "O", "O", "O", "O", "O", "O", "O", "Ga", "Ga", "Ga", "Ga", "O", "O", "O", "O", "Ga", "Ga", "Ga", "Ga", "O", "O", "O", "O", "O", "O", "O", "O", "Ga", "Ga", "Ga", "Ga", "O", "O", "O", "O", "Ga", "Ga", "Ga", "Ga", "O", "O", "O", "O", "O", "O", "O", "O", "Ga", "Ga", "Ga", "Ga", "O", "O", "O", "O", "Ga", "Ga", "Ga", "Ga", "O", "O", "O", "O", "Ni", "Zn", "Zn", "Zn", "Zn", "Zn", "Zn", "Zn", "Zn", "Zn", "Ni", "Ni", "Ni", "Ni", "Ni", "Ni", "Ni", "Ni", "Ni", "Zn", "Zn", "Zn", "Zn", "Zn", "Zn", "Zn", "Zn", "Zn", "Ni", "Ni", "Ni", "Ni", "Ni", "Ni", "Ni", "Ni", "Ni", "Zn", "Zn", "Zn", "Zn", "Zn", "Zn", "Zn", "Zn", "Zn", "Ni", "Ni", "Ni", "Ni", "Ni", "Ni", "Ni", "Ni", "Ni"], "cartesian_positions_angstrom": [[-6.178, 5.123, -15.411], [-2.225, 4.986, -15.41], [-2.555, 0.958, -15.433], [-6.5, 1.097, -15.386], [-4.379, 3.016, -15.422], [-12.446, 3.022, -15.345], [-8.418, 3.146, -15.311], [-10.558, 1.108, -15.293], [-10.218, 5.168, -15.258], [-0.524, 0.82, -14.053], [-12.359, 5.106, -14.051], [-4.234, 5.105, -13.998], [-6.339, 3.112, -13.978], [-8.075, 5.271, -13.972], [-2.41, 2.933, -14.017], [-8.486, 1.126, -13.943], [-4.516, 1.006, -13.895], [-10.412, 3.185, -13.753], [-12.564, 2.761, -12.701], [-4.359, 3.131, -12.591], [-8.282, 3.215, -12.565], [-10.56, 0.999, -12.562], [-2.434, 0.967, -12.445], [-6.56, 1.143, -12.372], [-2.308, 4.981, -12.376], [-9.869, 5.253, -12.317], [-6.151, 5.107, -12.284], [-12.099, 4.726, -11.682], [-1.55, 0.113, -10.792], [-7.575, 0.225, -10.754], [-4.574, 0.079, -10.675], [-10.623, 0.242, -10.684], [-10.716, 3.437, -10.197], [-4.54, 3.368, -10.18], [-1.453, 3.418, -10.205], [-7.599, 3.394, -10.182], [-2.974, 2.345, -9.927], [-9.179, 2.423, -9.88], [-6.082, 2.342, -9.847], [-12.159, 2.318, -9.766], [-3.046, 0.424, -9.517], [-6.065, 0.437, -9.482], [-12.191, 0.452, -9.504], [-9.101, 0.529, -9.477], [-4.552, 4.668, -8.813], [-10.622, 4.739, -8.809], [-1.533, 4.716, -8.813], [-7.605, 4.687, -8.807], [-1.542, 0.614, -8.118], [-7.593, 0.646, -8.114], [-4.547, 0.618, -8.103], [-10.63, 0.633, -8.087], [-9.123, 4.859, -7.421], [-6.074, 4.851, -7.412], [-3.039, 4.852, -7.416], [-12.15, 4.886, -7.41], [-3.038, 2.942, -7.112], [-9.116, 2.953, -7.094], [-6.072, 2.946, -7.088], [-12.159, 2.971, -7.079], [-1.516, 1.959, -6.812], [-4.554, 1.954, -6.798], [-10.642, 1.974, -6.797], [-7.596, 1.97, -6.792], [-1.525, 5.223, -6.254], [-10.628, 5.225, -6.25], [-7.598, 5.217, -6.26], [-4.557, 5.21, -6.257], [-10.634, 1.499, -5.024], [-7.595, 1.495, -5.024], [-4.557, 1.493, -5.024], [-1.52, 1.498, -5.032], [-1.519, 4.751, -4.484], [-10.634, 4.751, -4.484], [-7.596, 4.751, -4.484], [-4.557, 4.751, -4.484], [-12.153, 3.757, -4.196], [-9.115, 3.757, -4.196], [-6.076, 3.757, -4.196], [-3.038, 3.757, -4.196], [-12.153, 1.848, -3.866], [-9.115, 1.848, -3.866], [-6.076, 1.848, -3.866], [-3.038, 1.848, -3.866], [-1.519, 6.085, -3.178], [-10.634, 6.085, -3.178], [-7.596, 6.085, -3.178], [-4.557, 6.085, -3.178], [-10.634, 2.013, -2.462], [-7.596, 2.013, -2.462], [-4.557, 2.013, -2.462], [-1.519, 2.013, -2.462], [-10.634, 0.123, -1.775], [-7.596, 0.123, -1.775], [-4.557, 0.123, -1.775], [-1.519, 0.123, -1.775], [-12.153, 4.341, -1.445], [-9.115, 4.341, -1.445], [-6.076, 4.341, -1.445], [-3.038, 4.341, -1.445], [-10.634, 3.348, -1.156], [-7.596, 3.348, -1.156], [-4.557, 3.348, -1.156], [-1.519, 3.348, -1.156], [-12.153, 0.476, -0.616], [-9.115, 0.476, -0.616], [-6.076, 0.476, -0.616], [-3.038, 0.476, -0.616], [-10.634, 2.88, 0.616], [-7.596, 2.88, 0.616], [-4.557, 2.88, 0.616], [-1.519, 2.88, 0.616], [-12.153, 0.008, 1.156], [-9.115, 0.008, 1.156], [-6.076, 0.008, 1.156], [-3.038, 0.008, 1.156], [-12.153, 5.143, 1.445], [-9.115, 5.143, 1.445], [-6.076, 5.143, 1.445], [-3.038, 5.143, 1.445], [-12.153, 3.233, 1.775], [-9.115, 3.233, 1.775], [-6.076, 3.233, 1.775], [-3.038, 3.233, 1.775], [-12.153, 1.343, 2.462], [-9.115, 1.343, 2.462], [-6.076, 1.343, 2.462], [-3.038, 1.343, 2.462], [-10.634, 3.399, 3.178], [-7.596, 3.399, 3.178], [-4.557, 3.399, 3.178], [-1.519, 3.399, 3.178], [-10.634, 1.509, 3.866], [-7.596, 1.509, 3.866], [-4.557, 1.509, 3.866], [-1.519, 1.509, 3.866], [-12.153, 5.727, 4.196], [-9.115, 5.727, 4.196], [-6.076, 5.727, 4.196], [-3.038, 5.727, 4.196], [-10.634, 4.734, 4.484], [-7.596, 4.734, 4.484], [-4.557, 4.734, 4.484], [-1.519, 4.734, 4.484], [-12.152, 1.857, 5.032], [-9.115, 1.862, 5.024], [-6.077, 1.861, 5.024], [-3.038, 1.856, 5.024], [-10.632, 4.274, 6.257], [-7.591, 4.267, 6.26], [-4.561, 4.258, 6.25], [-1.512, 4.261, 6.254], [-6.075, 1.385, 6.793], [-3.029, 1.38, 6.797], [-9.117, 1.4, 6.797], [-12.154, 1.395, 6.812], [-1.512, 0.383, 7.078], [-7.599, 0.407, 7.087], [-4.555, 0.402, 7.093], [-10.632, 0.412, 7.111], [-3.04, 4.597, 7.411], [-12.151, 4.63, 7.416], [-9.115, 4.631, 7.413], [-6.066, 4.623, 7.422], [-3.041, 2.721, 8.087], [-9.123, 2.735, 8.102], [-12.128, 2.74, 8.118], [-6.077, 2.709, 8.115], [-7.582, 4.795, 8.808], [-1.502, 4.767, 8.814], [-10.638, 4.815, 8.814], [-4.566, 4.742, 8.811], [-4.567, 2.823, 9.478], [-1.478, 2.902, 9.504], [-7.604, 2.916, 9.483], [-10.623, 2.931, 9.516], [-1.51, 1.036, 9.766], [-7.586, 1.012, 9.848], [-4.489, 0.93, 9.882], [-10.695, 1.011, 9.928], [-7.589, 6.088, 10.183], [-1.582, 6.065, 10.205], [-10.648, 6.116, 10.182], [-4.471, 6.044, 10.2], [-3.044, 3.113, 10.685], [-9.095, 3.275, 10.676], [-6.092, 3.126, 10.755], [-12.118, 3.24, 10.792], [-3.084, 4.756, 11.684], [-5.311, 4.223, 12.316], [-9.022, 4.368, 12.287], [-12.869, 4.495, 12.373], [-7.095, 2.204, 12.375], [-11.219, 2.381, 12.442], [-3.095, 2.352, 12.562], [-5.374, 0.134, 12.565], [-9.296, 0.215, 12.592], [-1.088, 0.59, 12.701], [-3.242, 0.164, 13.747], [-9.138, 2.34, 13.896], [-5.167, 2.222, 13.943], [-11.244, 0.414, 14.018], [-7.099, 4.205, 13.975], [-7.316, 0.233, 13.978], [-10.94, 4.369, 13.998], [-2.807, 4.372, 14.05], [-0.974, 2.529, 14.052], [-4.951, 4.309, 15.255], [-3.093, 2.24, 15.291], [-5.234, 0.203, 15.31], [-1.208, 0.326, 15.344], [-7.153, 2.249, 15.385], [-9.275, 0.329, 15.422], [-11.098, 2.388, 15.433], [-12.946, 4.49, 15.412], [-8.996, 4.35, 15.411], [-11.308, 0.339, 16.815], [-1.024, 2.352, 16.747], [-3.249, 0.21, 16.706], [-2.906, 4.33, 16.702], [-5.116, 2.288, 16.736], [-7.248, 0.263, 16.811], [-6.949, 4.337, 16.772], [-9.099, 2.366, 16.861], [-10.95, 4.417, 16.864], [-9.264, 0.313, 18.243], [-11.138, 2.332, 18.209], [-1.224, 0.246, 18.114], [-13.021, 4.355, 18.15], [-3.079, 2.282, 18.091], [-5.244, 0.28, 18.177], [-4.92, 4.351, 18.132], [-7.086, 2.337, 18.223], [-8.926, 4.405, 18.265], [-11.334, 0.221, 19.543], [-1.057, 2.27, 19.494], [-3.24, 0.296, 19.545], [-2.908, 4.321, 19.497], [-5.056, 2.351, 19.582], [-7.238, 0.351, 19.65], [-6.89, 4.401, 19.619], [-9.1, 2.359, 19.654], [-10.982, 4.336, 19.61]]}}, {"contact_face": "(110)", "contact_strains_percent": [3.2, -1.1], "area_angstrom2": 74.5, "formula": "Ga64Ni38O96Zn44", "electron_barrier_eV": 1.01, "hole_barrier_eV": 3.18, "interface_energy_J_per_m2": 1.67, "k_mesh": [4, 4, 1], "largest_force_eV_per_angstrom": 0.067, "relaxation_settled": true, "thickest_mixed_layer_angstrom": 0.0, "contact_atoms": 82, "contact_atoms_over_3.6_angstrom_from_the_semiconductors": 59, "structure_from_the_learned_potential": {"lattice_angstrom": [[4.557, 6.128, 0.0], [-7.596, 6.128, 0.0], [-0.749, 5.067, 36.013]], "species": ["Ni", "Zn", "Ni", "Zn", "Zn", "Zn", "Zn", "Ni", "Ni", "Zn", "Ni", "Ni", "Ni", "Ni", "Ni", "Zn", "Zn", "Ni", "Zn", "Zn", "Zn", "Zn", "Zn", "O", "O", "O", "O", "Ga", "Ga", "Ga", "Ga", "O", "O", "O", "O", "Ga", "Ga", "Ga", "Ga", "O", "O", "O", "O", "O", "O", "O", "O", "Ga", "Ga", "Ga", "Ga", "O", "O", "O", "O", "Ga", "Ga", "Ga", "Ga", "O", "O", "O", "O", "O", "O", "O", "O", "Ga", "Ga", "Ga", "Ga", "O", "O", "O", "O", "Ga", "Ga", "Ga", "Ga", "O", "O", "O", "O", "O", "O", "O", "O", "Ga", "Ga", "Ga", "Ga", "O", "O", "O", "O", "Ga", "Ga", "Ga", "Ga", "O", "O", "O", "O", "O", "O", "O", "O", "Ga", "Ga", "Ga", "Ga", "O", "O", "O", "O", "Ga", "Ga", "Ga", "Ga", "O", "O", "O", "O", "O", "O", "O", "O", "Ga", "Ga", "Ga", "Ga", "O", "O", "O", "O", "Ga", "Ga", "Ga", "Ga", "O", "O", "O", "O", "O", "O", "O", "O", "Ga", "Ga", "Ga", "Ga", "O", "O", "O", "O", "Ga", "Ga", "Ga", "Ga", "O", "O", "O", "O", "O", "O", "O", "O", "Ga", "Ga", "Ga", "Ga", "O", "O", "O", "O", "Ga", "Ga", "Ga", "Ga", "O", "O", "O", "O", "Zn", "Ni", "Zn", "Ni", "Zn", "Zn", "Zn", "Zn", "Zn", "Ni", "Ni", "Ni", "Ni", "Zn", "Ni", "Zn", "Ni", "Zn", "Zn", "Zn", "Zn", "Ni", "Ni", "Ni", "Zn", "Ni", "Zn", "Ni", "Zn", "Ni", "Zn", "Ni", "Zn", "Ni", "Zn", "Ni", "Zn", "Ni", "Zn", "Ni", "Zn", "Ni", "Zn", "Ni", "Zn", "Ni", "Zn", "Ni", "Zn", "Ni", "Zn", "Ni", "Zn", "Ni", "Zn", "Ni", "Zn", "Ni", "Zn"], "cartesian_positions_angstrom": [[-2.82, 4.798, -14.443], [-5.168, 4.245, -14.409], [-0.494, 7.825, -14.362], [-2.687, 2.278, -14.335], [2.211, 3.214, -14.238], [-0.431, 5.242, -14.274], [-0.102, 0.138, -14.188], [-5.251, 6.746, -14.183], [-0.212, 2.612, -14.204], [-2.912, 7.356, -14.21], [1.976, 5.852, -14.156], [-2.994, 9.934, -14.104], [-1.562, 3.806, -12.58], [-3.993, 3.348, -12.556], [0.843, 4.086, -12.456], [0.355, 6.771, -12.387], [-1.651, 8.578, -12.33], [-4.071, 8.674, -12.263], [-1.551, 1.441, -12.296], [1.194, 1.646, -12.272], [-3.243, 5.627, -12.276], [-5.97, 5.065, -12.216], [3.128, 4.903, -12.154], [-6.132, 6.361, -10.77], [3.074, 6.349, -10.747], [0.044, 6.24, -10.62], [-3.053, 6.414, -10.618], [-1.504, 3.429, -10.251], [0.073, 9.528, -10.239], [1.465, 3.475, -10.228], [-3.063, 9.476, -10.152], [-1.49, 8.501, -9.914], [-4.626, 8.496, -9.882], [-0.001, 2.384, -9.8], [1.561, 8.5, -9.779], [-1.502, 6.581, -9.487], [-0.006, 0.49, -9.464], [-4.569, 6.602, -9.469], [1.52, 6.611, -9.441], [-3.04, 10.827, -8.878], [-4.577, 4.7, -8.876], [-1.524, 4.699, -8.847], [1.55, 4.714, -8.824], [-6.079, 6.741, -8.116], [3.051, 6.744, -8.098], [-3.044, 6.751, -8.083], [-0.007, 6.749, -8.076], [-3.034, 4.852, -7.423], [-1.513, 10.964, -7.423], [-0.006, 4.852, -7.407], [3.03, 4.843, -7.404], [-1.524, 9.063, -7.14], [-4.555, 9.06, -7.132], [0.004, 2.949, -7.096], [-3.041, 2.952, -7.089], [-6.077, 8.084, -6.797], [-1.52, 1.968, -6.792], [-0.002, 8.093, -6.784], [-3.038, 8.079, -6.782], [-3.035, 11.321, -6.279], [-4.562, 5.202, -6.275], [1.519, 5.213, -6.263], [-1.522, 5.212, -6.264], [-0.004, 7.611, -5.025], [-1.518, 1.476, -5.031], [-3.038, 7.609, -5.023], [-6.074, 7.604, -5.034], [-3.038, 10.878, -4.484], [-4.557, 4.751, -4.484], [1.519, 4.751, -4.484], [-1.519, 4.751, -4.484], [0.0, 3.757, -4.196], [-4.557, 9.885, -4.196], [-3.038, 3.757, -4.196], [-1.519, 9.885, -4.196], [0.0, 1.848, -3.866], [-4.557, 7.976, -3.866], [1.519, 7.976, -3.866], [-1.519, 7.976, -3.866], [-3.038, 12.213, -3.178], [-4.557, 6.085, -3.178], [1.519, 6.085, -3.178], [-1.519, 6.085, -3.178], [0.0, 8.141, -2.462], [-1.519, 2.013, -2.462], [-3.038, 8.141, -2.462], [-6.076, 8.141, -2.462], [0.0, 6.251, -1.775], [3.038, 6.251, -1.775], [-3.038, 6.251, -1.775], [-6.076, 6.251, -1.775], [0.0, 4.341, -1.445], [3.038, 4.341, -1.445], [-3.038, 4.341, -1.445], [-1.519, 10.469, -1.445], [0.0, 9.476, -1.156], [-1.519, 3.348, -1.156], [-3.038, 9.476, -1.156], [1.519, 3.348, -1.156], [0.0, 0.476, -0.616], [-4.557, 6.604, -0.616], [1.519, 6.604, -0.616], [-1.519, 6.604, -0.616], [0.0, 9.008, 0.616], [-1.519, 2.88, 0.616], [-3.038, 9.008, 0.616], [1.519, 2.88, 0.616], [0.0, 0.008, 1.156], [-4.557, 6.136, 1.156], [1.519, 6.136, 1.156], [-1.519, 6.136, 1.156], [0.0, 5.143, 1.445], [3.038, 5.143, 1.445], [-3.038, 5.143, 1.445], [-6.076, 5.143, 1.445], [0.0, 3.233, 1.775], [-4.557, 9.361, 1.775], [-3.038, 3.233, 1.775], [-1.519, 9.361, 1.775], [0.0, 1.343, 2.462], [-4.557, 7.471, 2.462], [1.519, 7.471, 2.462], [-1.519, 7.471, 2.462], [0.0, 9.527, 3.178], [-1.519, 3.399, 3.178], [-3.038, 9.527, 3.178], [1.519, 3.399, 3.178], [0.0, 7.636, 3.866], [-1.519, 1.509, 3.866], [-3.038, 7.636, 3.866], [-6.076, 7.636, 3.866], [0.0, 5.727, 4.196], [3.038, 5.727, 4.196], [-3.038, 5.727, 4.196], [-6.076, 5.727, 4.196], [-4.557, 4.734, 4.484], [-1.519, 4.734, 4.484], [-3.038, 10.861, 4.484], [1.519, 4.734, 4.484], [-0.002, 1.874, 5.039], [-4.56, 8.018, 5.023], [1.522, 7.994, 5.034], [-1.516, 8.004, 5.026], [-4.548, 4.258, 6.256], [-1.513, 4.273, 6.274], [-3.044, 10.408, 6.264], [1.509, 4.294, 6.279], [-4.553, 7.524, 6.779], [-1.516, 7.527, 6.79], [1.518, 7.536, 6.8], [0.002, 1.397, 6.803], [-3.036, 6.529, 7.059], [-6.072, 6.534, 7.092], [0.003, 6.554, 7.15], [3.036, 6.561, 7.171], [-1.51, 10.752, 7.392], [3.039, 4.645, 7.408], [-3.036, 4.633, 7.413], [-0.012, 4.65, 7.43], [-1.507, 8.875, 8.075], [-4.572, 8.867, 8.087], [-3.027, 2.736, 8.115], [-0.017, 2.73, 8.133], [-4.549, 4.787, 8.808], [-3.08, 10.914, 8.827], [1.525, 4.776, 8.858], [-1.485, 4.8, 8.875], [-3.018, 9.017, 9.431], [1.524, 2.874, 9.46], [-1.523, 2.888, 9.491], [0.02, 9.051, 9.536], [-3.046, 7.121, 9.712], [-6.109, 7.112, 9.796], [-0.01, 7.135, 9.954], [3.033, 7.112, 10.045], [-4.563, 6.121, 10.108], [1.476, 6.027, 10.226], [-1.578, 6.09, 10.251], [-3.011, 12.137, 10.244], [-1.543, 9.398, 10.622], [-2.994, 3.206, 10.676], [-4.557, 9.223, 10.727], [0.072, 3.17, 10.777], [2.952, 4.572, 12.156], [0.419, 4.521, 12.175], [0.329, 1.799, 12.263], [2.586, 6.953, 12.266], [-4.535, 8.071, 12.324], [-2.213, 3.753, 12.326], [0.109, 6.968, 12.334], [-1.9, 8.834, 12.375], [-4.463, 5.448, 12.469], [-2.364, 11.516, 12.446], [-2.173, 6.222, 12.548], [-5.806, 6.879, 14.143], [1.517, 5.771, 14.138], [1.593, 3.278, 14.144], [-3.493, 9.761, 14.164], [1.365, 8.298, 14.166], [-0.835, 2.695, 14.207], [-0.841, 5.186, 14.239], [3.917, 6.267, 14.228], [-1.106, 10.347, 14.293], [-3.38, 7.243, 14.361], [-1.021, 7.775, 14.341], [-3.246, 4.693, 14.39], [-2.41, 11.393, 16.122], [-4.576, 5.776, 16.138], [-4.702, 8.35, 16.104], [-2.275, 8.829, 16.154], [2.661, 7.273, 16.104], [0.507, 1.68, 16.078], [0.395, 4.21, 16.107], [2.792, 4.735, 16.055], [0.156, 9.292, 16.134], [-1.992, 3.66, 16.158], [-2.107, 6.212, 16.169], [0.291, 6.742, 16.106], [-3.546, 9.855, 17.986], [-1.124, 10.341, 18.001], [-5.828, 6.792, 17.994], [-3.395, 7.266, 17.976], [1.522, 5.752, 17.974], [3.928, 6.276, 17.977], [-0.748, 2.682, 18.004], [1.64, 3.216, 17.976], [-0.972, 7.756, 18.0], [1.415, 8.287, 18.009], [-3.266, 4.698, 18.004], [-0.865, 5.219, 18.012], [-4.669, 8.302, 19.773], [-2.231, 8.781, 19.848], [-2.409, 11.392, 19.86], [-4.529, 5.714, 19.856], [0.368, 4.228, 19.871], [2.767, 4.785, 19.82], [2.68, 7.294, 19.867], [0.489, 1.686, 19.875], [-2.12, 6.232, 19.883], [0.296, 6.738, 19.912], [0.161, 9.276, 19.884], [-2.016, 3.707, 19.946]]}, "structure_relaxed_in_r2scan": {"lattice_angstrom": [[4.557, 6.128, 0.0], [-7.596, 6.128, 0.0], [-0.788, 5.11, 36.006]], "species": ["Ni", "Zn", "Ni", "Zn", "Zn", "Zn", "Zn", "Ni", "Ni", "Zn", "Ni", "Ni", "Ni", "Ni", "Ni", "Zn", "Zn", "Ni", "Zn", "Zn", "Zn", "Zn", "Zn", "O", "O", "O", "O", "Ga", "Ga", "Ga", "Ga", "O", "O", "O", "O", "Ga", "Ga", "Ga", "Ga", "O", "O", "O", "O", "O", "O", "O", "O", "Ga", "Ga", "Ga", "Ga", "O", "O", "O", "O", "Ga", "Ga", "Ga", "Ga", "O", "O", "O", "O", "O", "O", "O", "O", "Ga", "Ga", "Ga", "Ga", "O", "O", "O", "O", "Ga", "Ga", "Ga", "Ga", "O", "O", "O", "O", "O", "O", "O", "O", "Ga", "Ga", "Ga", "Ga", "O", "O", "O", "O", "Ga", "Ga", "Ga", "Ga", "O", "O", "O", "O", "O", "O", "O", "O", "Ga", "Ga", "Ga", "Ga", "O", "O", "O", "O", "Ga", "Ga", "Ga", "Ga", "O", "O", "O", "O", "O", "O", "O", "O", "Ga", "Ga", "Ga", "Ga", "O", "O", "O", "O", "Ga", "Ga", "Ga", "Ga", "O", "O", "O", "O", "O", "O", "O", "O", "Ga", "Ga", "Ga", "Ga", "O", "O", "O", "O", "Ga", "Ga", "Ga", "Ga", "O", "O", "O", "O", "O", "O", "O", "O", "Ga", "Ga", "Ga", "Ga", "O", "O", "O", "O", "Ga", "Ga", "Ga", "Ga", "O", "O", "O", "O", "Zn", "Ni", "Zn", "Ni", "Zn", "Zn", "Zn", "Zn", "Zn", "Ni", "Ni", "Ni", "Ni", "Zn", "Ni", "Zn", "Ni", "Zn", "Zn", "Zn", "Zn", "Ni", "Ni", "Ni", "Zn", "Ni", "Zn", "Ni", "Zn", "Ni", "Zn", "Ni", "Zn", "Ni", "Zn", "Ni", "Zn", "Ni", "Zn", "Ni", "Zn", "Ni", "Zn", "Ni", "Zn", "Ni", "Zn", "Ni", "Zn", "Ni", "Zn", "Ni", "Zn", "Ni", "Zn", "Ni", "Zn", "Ni", "Zn"], "cartesian_positions_angstrom": [[-2.82, 4.788, -14.445], [-5.169, 4.219, -14.411], [-0.483, 7.801, -14.348], [-2.691, 2.259, -14.338], [2.208, 3.176, -14.232], [-0.426, 5.246, -14.286], [-0.093, 0.132, -14.163], [-5.208, 6.7, -14.155], [-0.227, 2.619, -14.212], [-2.896, 7.356, -14.202], [1.974, 5.833, -14.146], [-3.009, 9.931, -14.051], [-1.586, 3.818, -12.593], [-3.985, 3.355, -12.558], [0.822, 4.05, -12.473], [0.391, 6.747, -12.388], [-1.648, 8.592, -12.334], [-4.096, 8.69, -12.226], [-1.514, 1.429, -12.336], [1.197, 1.618, -12.299], [-3.322, 5.68, -12.312], [-5.992, 5.049, -12.22], [3.086, 4.907, -12.136], [-6.136, 6.357, -10.753], [3.074, 6.378, -10.73], [0.04, 6.266, -10.605], [-3.055, 6.35, -10.599], [-1.505, 3.435, -10.264], [0.061, 9.526, -10.246], [1.487, 3.485, -10.248], [-3.061, 9.497, -10.154], [-1.508, 8.498, -9.911], [-4.606, 8.481, -9.913], [0.011, 2.411, -9.798], [1.558, 8.518, -9.769], [-1.508, 6.579, -9.495], [-0.003, 0.517, -9.464], [-4.569, 6.594, -9.474], [1.522, 6.626, -9.446], [-3.042, 10.839, -8.862], [-4.584, 4.697, -8.851], [-1.517, 4.699, -8.83], [1.558, 4.72, -8.816], [-6.078, 6.755, -8.109], [3.056, 6.762, -8.089], [-3.047, 6.755, -8.077], [-0.003, 6.76, -8.068], [-3.033, 4.861, -7.429], [-1.511, 10.976, -7.428], [-0.003, 4.864, -7.42], [3.034, 4.858, -7.416], [-1.526, 9.074, -7.121], [-4.552, 9.072, -7.127], [0.006, 2.962, -7.078], [-3.042, 2.964, -7.068], [-6.074, 8.099, -6.8], [-1.519, 1.984, -6.793], [-0.002, 8.103, -6.786], [-3.037, 8.086, -6.785], [-3.034, 11.322, -6.271], [-4.561, 5.205, -6.266], [1.523, 5.209, -6.257], [-1.52, 5.21, -6.258], [-0.004, 7.626, -5.02], [-1.518, 1.492, -5.026], [-3.039, 7.624, -5.019], [-6.073, 7.621, -5.03], [-3.038, 10.878, -4.484], [-4.557, 4.751, -4.484], [1.519, 4.751, -4.484], [-1.519, 4.751, -4.484], [0.0, 3.757, -4.196], [-4.557, 9.885, -4.196], [-3.038, 3.757, -4.196], [-1.519, 9.885, -4.196], [0.0, 1.848, -3.866], [-4.557, 7.976, -3.866], [1.519, 7.976, -3.866], [-1.519, 7.976, -3.866], [-3.038, 12.213, -3.178], [-4.557, 6.085, -3.178], [1.519, 6.085, -3.178], [-1.519, 6.085, -3.178], [0.0, 8.141, -2.462], [-1.519, 2.013, -2.462], [-3.038, 8.141, -2.462], [-6.076, 8.141, -2.462], [0.0, 6.251, -1.775], [3.038, 6.251, -1.775], [-3.038, 6.251, -1.775], [-6.076, 6.251, -1.775], [0.0, 4.341, -1.445], [3.038, 4.341, -1.445], [-3.038, 4.341, -1.445], [-1.519, 10.469, -1.445], [0.0, 9.476, -1.156], [-1.519, 3.348, -1.156], [-3.038, 9.476, -1.156], [1.519, 3.348, -1.156], [0.0, 0.476, -0.616], [-4.557, 6.604, -0.616], [1.519, 6.604, -0.616], [-1.519, 6.604, -0.616], [0.0, 9.008, 0.616], [-1.519, 2.88, 0.616], [-3.038, 9.008, 0.616], [1.519, 2.88, 0.616], [0.0, 0.008, 1.156], [-4.557, 6.136, 1.156], [1.519, 6.136, 1.156], [-1.519, 6.136, 1.156], [0.0, 5.143, 1.445], [3.038, 5.143, 1.445], [-3.038, 5.143, 1.445], [-6.076, 5.143, 1.445], [0.0, 3.233, 1.775], [-4.557, 9.361, 1.775], [-3.038, 3.233, 1.775], [-1.519, 9.361, 1.775], [0.0, 1.343, 2.462], [-4.557, 7.471, 2.462], [1.519, 7.471, 2.462], [-1.519, 7.471, 2.462], [0.0, 9.527, 3.178], [-1.519, 3.399, 3.178], [-3.038, 9.527, 3.178], [1.519, 3.399, 3.178], [0.0, 7.636, 3.866], [-1.519, 1.509, 3.866], [-3.038, 7.636, 3.866], [-6.076, 7.636, 3.866], [0.0, 5.727, 4.196], [3.038, 5.727, 4.196], [-3.038, 5.727, 4.196], [-6.076, 5.727, 4.196], [-4.557, 4.734, 4.484], [-1.519, 4.734, 4.484], [-3.038, 10.861, 4.484], [1.519, 4.734, 4.484], [0.0, 1.854, 5.032], [-4.557, 7.997, 5.019], [1.523, 7.978, 5.027], [-1.514, 7.985, 5.021], [-4.538, 4.257, 6.249], [-1.5, 4.264, 6.262], [-3.035, 10.403, 6.256], [1.522, 4.282, 6.269], [-4.542, 7.5, 6.78], [-1.506, 7.509, 6.792], [1.526, 7.517, 6.799], [0.01, 1.37, 6.8], [-3.023, 6.509, 7.044], [-6.062, 6.514, 7.075], [0.013, 6.532, 7.13], [3.043, 6.536, 7.141], [-1.499, 10.735, 7.404], [3.051, 4.622, 7.421], [-3.018, 4.611, 7.417], [0.005, 4.626, 7.434], [-1.486, 8.862, 8.062], [-4.552, 8.84, 8.082], [-3.008, 2.719, 8.1], [0.007, 2.703, 8.119], [-4.52, 4.779, 8.796], [-3.058, 10.898, 8.821], [1.547, 4.752, 8.842], [-1.459, 4.782, 8.847], [-2.987, 9.003, 9.436], [1.547, 2.835, 9.456], [-1.489, 2.864, 9.489], [0.055, 9.036, 9.537], [-2.989, 7.11, 9.704], [-6.075, 7.065, 9.8], [0.034, 7.127, 9.959], [3.047, 7.092, 10.014], [-4.502, 6.11, 10.114], [1.507, 6.001, 10.237], [-1.524, 6.062, 10.258], [-3.0, 12.115, 10.277], [-1.504, 9.378, 10.602], [-2.956, 3.209, 10.648], [-4.543, 9.193, 10.715], [0.092, 3.141, 10.745], [2.906, 4.575, 12.147], [0.351, 4.537, 12.126], [0.321, 1.832, 12.283], [2.592, 6.969, 12.29], [-4.55, 8.098, 12.359], [-2.282, 3.781, 12.329], [0.08, 6.969, 12.348], [-1.932, 8.917, 12.376], [-4.538, 5.513, 12.51], [-2.458, 11.583, 12.532], [-2.23, 6.249, 12.536], [-5.865, 6.91, 14.18], [1.475, 5.776, 14.121], [1.554, 3.298, 14.128], [-3.533, 9.768, 14.168], [1.322, 8.312, 14.161], [-0.881, 2.73, 14.189], [-0.889, 5.206, 14.221], [3.852, 6.321, 14.29], [-1.148, 10.365, 14.315], [-3.427, 7.252, 14.388], [-1.077, 7.796, 14.327], [-3.281, 4.696, 14.399], [-2.453, 11.412, 16.129], [-4.613, 5.79, 16.15], [-4.751, 8.38, 16.119], [-2.315, 8.84, 16.169], [2.603, 7.307, 16.123], [0.455, 1.721, 16.096], [0.356, 4.236, 16.092], [2.747, 4.751, 16.054], [0.116, 9.3, 16.14], [-2.024, 3.673, 16.168], [-2.138, 6.219, 16.171], [0.243, 6.763, 16.091], [-3.588, 9.89, 17.985], [-1.158, 10.352, 18.006], [-5.874, 6.817, 17.996], [-3.434, 7.284, 17.971], [1.477, 5.784, 17.967], [3.882, 6.304, 17.982], [-0.792, 2.705, 18.026], [1.589, 3.247, 17.984], [-1.003, 7.76, 18.008], [1.371, 8.312, 18.024], [-3.3, 4.712, 18.01], [-0.898, 5.232, 18.014], [-4.704, 8.323, 19.769], [-2.269, 8.804, 19.837], [-2.449, 11.424, 19.852], [-4.565, 5.737, 19.845], [0.319, 4.252, 19.89], [2.721, 4.814, 19.809], [2.641, 7.318, 19.883], [0.451, 1.709, 19.889], [-2.154, 6.247, 19.885], [0.264, 6.749, 19.924], [0.128, 9.3, 19.906], [-2.054, 3.729, 19.965]]}}, {"contact_face": "(110)", "contact_strains_percent": [3.6, -1.5], "area_angstrom2": 74.5, "formula": "Ga64Ni39O96Zn44", "electron_barrier_eV": 1.34, "hole_barrier_eV": 2.85, "interface_energy_J_per_m2": 1.65, "k_mesh": [4, 2, 1], "largest_force_eV_per_angstrom": 0.119, "relaxation_settled": true, "thickest_mixed_layer_angstrom": 0.0, "contact_atoms": 83, "contact_atoms_over_3.6_angstrom_from_the_semiconductors": 59, "structure_from_the_learned_potential": {"lattice_angstrom": [[-1.519, 6.128, 0.0], [-12.153, 0.0, 0.0], [4.294, -2.553, 36.151]], "species": ["Zn", "Ni", "Zn", "Ni", "Zn", "Ni", "Zn", "Ni", "Zn", "Ni", "Ni", "Zn", "Ni", "Zn", "Ni", "Ni", "Zn", "Zn", "Zn", "Zn", "Ni", "Zn", "Ni", "Zn", "O", "O", "O", "O", "Ga", "Ga", "Ga", "Ga", "O", "O", "O", "O", "Ga", "Ga", "Ga", "Ga", "O", "O", "O", "O", "O", "O", "O", "O", "Ga", "Ga", "Ga", "Ga", "O", "O", "O", "O", "Ga", "Ga", "Ga", "Ga", "O", "O", "O", "O", "O", "O", "O", "O", "Ga", "Ga", "Ga", "Ga", "O", "O", "O", "O", "Ga", "Ga", "Ga", "Ga", "O", "O", "O", "O", "O", "O", "O", "O", "Ga", "Ga", "Ga", "Ga", "O", "O", "O", "O", "Ga", "Ga", "Ga", "Ga", "O", "O", "O", "O", "O", "O", "O", "O", "Ga", "Ga", "Ga", "Ga", "O", "O", "O", "O", "Ga", "Ga", "Ga", "Ga", "O", "O", "O", "O", "O", "O", "O", "O", "Ga", "Ga", "Ga", "Ga", "O", "O", "O", "O", "Ga", "Ga", "Ga", "Ga", "O", "O", "O", "O", "O", "O", "O", "O", "Ga", "Ga", "Ga", "Ga", "O", "O", "O", "O", "Ga", "Ga", "Ga", "Ga", "O", "O", "O", "O", "O", "O", "O", "O", "Ga", "Ga", "Ga", "Ga", "O", "O", "O", "O", "Ga", "Ga", "Ga", "Ga", "O", "O", "O", "O", "Zn", "Zn", "Zn", "Ni", "Zn", "Zn", "Ni", "Zn", "Zn", "Ni", "Ni", "Ni", "Ni", "Ni", "Zn", "Zn", "Zn", "Zn", "Zn", "Ni", "Ni", "Ni", "Zn", "Ni", "Zn", "Ni", "Zn", "Ni", "Zn", "Ni", "Zn", "Ni", "Zn", "Ni", "Zn", "Ni", "Zn", "Ni", "Zn", "Ni", "Zn", "Ni", "Zn", "Ni", "Zn", "Ni", "Zn", "Ni", "Zn", "Ni", "Zn", "Ni", "Zn", "Ni", "Zn", "Ni", "Zn", "Ni", "Zn"], "cartesian_positions_angstrom": [[-1.251, 2.813, -14.459], [-11.869, 4.934, -14.374], [-5.811, 4.923, -14.368], [-8.078, 5.955, -14.335], [-9.59, 3.876, -14.327], [-3.552, 3.892, -14.33], [-5.046, 1.822, -14.311], [-7.313, 2.81, -14.292], [-2.018, 5.868, -14.28], [-11.154, 1.746, -14.226], [-2.754, 0.794, -14.198], [-8.839, 0.825, -14.186], [-1.603, 4.121, -12.573], [-11.48, 3.449, -12.533], [-4.612, 0.279, -12.497], [-5.516, 3.425, -12.48], [-7.648, 4.477, -12.467], [-10.682, 0.2, -12.41], [-3.336, 2.413, -12.331], [-6.958, 1.289, -12.321], [-9.182, 2.585, -12.327], [-0.975, 1.443, -12.308], [-9.906, 5.246, -12.286], [-3.862, 5.215, -12.233], [-1.51, 0.24, -10.784], [-7.607, 0.156, -10.753], [-4.558, 0.169, -10.642], [-10.655, 0.115, -10.558], [-1.514, 3.508, -10.284], [-4.66, 3.4, -10.206], [-10.603, 3.442, -10.201], [-7.549, 3.372, -10.194], [-9.102, 2.348, -9.975], [-3.06, 2.411, -9.974], [-12.154, 2.41, -9.923], [-6.111, 2.318, -9.72], [-3.046, 0.511, -9.488], [-9.113, 0.456, -9.48], [-6.068, 0.419, -9.465], [-12.155, 0.497, -9.45], [-4.551, 4.704, -8.858], [-7.603, 4.674, -8.849], [-1.55, 4.705, -8.833], [-10.612, 4.688, -8.823], [-1.529, 0.647, -8.144], [-7.604, 0.605, -8.114], [-4.547, 0.607, -8.081], [-10.632, 0.625, -8.069], [-3.043, 4.832, -7.441], [-12.164, 4.853, -7.41], [-6.064, 4.847, -7.404], [-9.118, 4.835, -7.406], [-9.108, 2.924, -7.154], [-3.047, 2.925, -7.149], [-12.155, 2.942, -7.131], [-6.075, 2.948, -7.077], [-7.59, 1.946, -6.8], [-1.522, 1.964, -6.8], [-4.561, 1.95, -6.784], [-10.634, 1.967, -6.781], [-1.535, 5.206, -6.271], [-10.636, 5.197, -6.266], [-7.598, 5.21, -6.271], [-4.542, 5.21, -6.272], [-10.634, 1.485, -5.025], [-7.598, 1.477, -5.033], [-4.556, 1.473, -5.024], [-1.519, 1.487, -5.038], [-1.519, 4.751, -4.484], [-10.634, 4.751, -4.484], [-7.596, 4.751, -4.484], [-4.557, 4.751, -4.484], [-12.153, 3.757, -4.196], [-9.115, 3.757, -4.196], [-6.076, 3.757, -4.196], [-3.038, 3.757, -4.196], [-12.153, 1.848, -3.866], [-9.115, 1.848, -3.866], [-6.076, 1.848, -3.866], [-3.038, 1.848, -3.866], [-1.519, 6.085, -3.178], [-10.634, 6.085, -3.178], [-7.596, 6.085, -3.178], [-4.557, 6.085, -3.178], [-10.634, 2.013, -2.462], [-7.596, 2.013, -2.462], [-4.557, 2.013, -2.462], [-1.519, 2.013, -2.462], [-10.634, 0.123, -1.775], [-7.596, 0.123, -1.775], [-4.557, 0.123, -1.775], [-1.519, 0.123, -1.775], [-12.153, 4.341, -1.445], [-9.115, 4.341, -1.445], [-6.076, 4.341, -1.445], [-3.038, 4.341, -1.445], [-10.634, 3.348, -1.156], [-7.596, 3.348, -1.156], [-4.557, 3.348, -1.156], [-1.519, 3.348, -1.156], [-12.153, 0.476, -0.616], [-9.115, 0.476, -0.616], [-6.076, 0.476, -0.616], [-3.038, 0.476, -0.616], [-10.634, 2.88, 0.616], [-7.596, 2.88, 0.616], [-4.557, 2.88, 0.616], [-1.519, 2.88, 0.616], [-12.153, 0.008, 1.156], [-9.115, 0.008, 1.156], [-6.076, 0.008, 1.156], [-3.038, 0.008, 1.156], [-12.153, 5.143, 1.445], [-9.115, 5.143, 1.445], [-6.076, 5.143, 1.445], [-3.038, 5.143, 1.445], [-12.153, 3.233, 1.775], [-9.115, 3.233, 1.775], [-6.076, 3.233, 1.775], [-3.038, 3.233, 1.775], [-12.153, 1.343, 2.462], [-9.115, 1.343, 2.462], [-6.076, 1.343, 2.462], [-3.038, 1.343, 2.462], [-10.634, 3.399, 3.178], [-7.596, 3.399, 3.178], [-4.557, 3.399, 3.178], [-1.519, 3.399, 3.178], [-10.634, 1.509, 3.866], [-7.596, 1.509, 3.866], [-4.557, 1.509, 3.866], [-1.519, 1.509, 3.866], [-12.153, 5.727, 4.196], [-9.115, 5.727, 4.196], [-6.076, 5.727, 4.196], [-3.038, 5.727, 4.196], [-10.634, 4.734, 4.484], [-7.596, 4.734, 4.484], [-4.557, 4.734, 4.484], [-1.519, 4.734, 4.484], [-12.151, 1.875, 5.028], [-9.117, 1.865, 5.038], [-6.081, 1.886, 5.017], [-3.033, 1.886, 5.033], [-10.624, 4.278, 6.272], [-7.61, 4.262, 6.261], [-4.55, 4.265, 6.266], [-1.52, 4.298, 6.274], [-6.069, 1.395, 6.774], [-9.112, 1.376, 6.797], [-12.154, 1.402, 6.79], [-3.042, 1.426, 6.807], [-4.552, 0.396, 7.018], [-10.638, 0.411, 7.135], [-1.527, 0.439, 7.149], [-7.584, 0.417, 7.141], [-6.083, 4.631, 7.392], [-3.042, 4.662, 7.416], [-12.15, 4.628, 7.415], [-9.104, 4.634, 7.427], [-6.089, 2.738, 8.067], [-12.156, 2.742, 8.086], [-3.018, 2.778, 8.113], [-9.102, 2.695, 8.137], [-10.595, 4.759, 8.833], [-7.597, 4.745, 8.831], [-4.564, 4.809, 8.844], [-1.548, 4.828, 8.87], [-10.632, 2.863, 9.456], [-7.58, 2.798, 9.458], [-4.574, 2.93, 9.459], [-1.559, 2.951, 9.534], [-4.523, 1.034, 9.591], [-10.577, 0.97, 9.906], [-1.577, 1.047, 9.954], [-7.526, 0.9, 9.956], [-7.432, 6.057, 10.145], [-1.541, 6.148, 10.194], [-4.636, 6.115, 10.207], [-10.6, 5.964, 10.262], [-12.142, 3.244, 10.592], [-6.098, 3.14, 10.657], [-3.124, 3.231, 10.783], [-9.072, 3.075, 10.803], [-8.004, 4.122, 12.194], [-3.899, 4.605, 12.23], [-9.442, 1.729, 12.253], [-6.146, 5.842, 12.26], [-3.379, 1.947, 12.309], [-6.994, 0.728, 12.352], [-1.158, 0.609, 12.356], [-11.946, 2.974, 12.413], [-12.664, 5.668, 12.432], [-5.762, 2.921, 12.471], [-10.339, 5.195, 12.508], [-11.417, 1.359, 14.146], [-2.961, 0.286, 14.141], [-7.593, 2.368, 14.156], [-1.557, 2.379, 14.195], [-9.868, 3.382, 14.231], [-5.273, 1.257, 14.215], [-2.268, 5.287, 14.251], [-6.082, 4.438, 14.285], [-8.368, 5.365, 14.302], [-3.89, 3.325, 14.33], [-12.091, 4.38, 14.39], [-9.124, 0.368, 14.401], [-5.67, 2.827, 16.156], [-3.405, 1.77, 16.135], [-6.478, 5.924, 16.179], [-4.184, 4.93, 16.145], [-10.23, 4.877, 16.186], [-7.945, 3.836, 16.155], [-1.903, 3.838, 16.155], [-11.774, 2.795, 16.17], [-9.497, 1.88, 16.202], [-7.214, 0.85, 16.141], [-1.141, 0.806, 16.125], [-12.546, 5.968, 16.158], [-7.599, 2.328, 18.08], [-5.317, 1.333, 18.078], [-8.339, 5.412, 18.027], [-6.066, 4.362, 18.041], [-12.161, 4.38, 18.022], [-9.872, 3.37, 18.056], [-3.783, 3.35, 18.022], [-1.514, 2.316, 18.05], [-11.383, 1.316, 18.088], [-9.107, 0.289, 18.059], [-3.047, 0.295, 18.057], [-2.281, 5.416, 18.026], [-9.491, 1.855, 19.923], [-7.186, 0.77, 19.962], [-10.239, 4.842, 19.921], [-7.964, 3.906, 19.934], [-1.922, 3.883, 19.899], [-11.791, 2.882, 19.957], [-5.694, 2.885, 19.975], [-3.422, 1.821, 19.955], [-1.133, 0.792, 19.948], [-12.528, 5.877, 19.959], [-6.432, 5.886, 19.95], [-4.176, 4.894, 19.925]]}, "structure_relaxed_in_r2scan": {"lattice_angstrom": [[-1.519, 6.128, 0.0], [-12.153, 0.0, 0.0], [4.274, -2.475, 36.179]], "species": ["Zn", "Ni", "Zn", "Ni", "Zn", "Ni", "Zn", "Ni", "Zn", "Ni", "Ni", "Zn", "Ni", "Zn", "Ni", "Ni", "Zn", "Zn", "Zn", "Zn", "Ni", "Zn", "Ni", "Zn", "O", "O", "O", "O", "Ga", "Ga", "Ga", "Ga", "O", "O", "O", "O", "Ga", "Ga", "Ga", "Ga", "O", "O", "O", "O", "O", "O", "O", "O", "Ga", "Ga", "Ga", "Ga", "O", "O", "O", "O", "Ga", "Ga", "Ga", "Ga", "O", "O", "O", "O", "O", "O", "O", "O", "Ga", "Ga", "Ga", "Ga", "O", "O", "O", "O", "Ga", "Ga", "Ga", "Ga", "O", "O", "O", "O", "O", "O", "O", "O", "Ga", "Ga", "Ga", "Ga", "O", "O", "O", "O", "Ga", "Ga", "Ga", "Ga", "O", "O", "O", "O", "O", "O", "O", "O", "Ga", "Ga", "Ga", "Ga", "O", "O", "O", "O", "Ga", "Ga", "Ga", "Ga", "O", "O", "O", "O", "O", "O", "O", "O", "Ga", "Ga", "Ga", "Ga", "O", "O", "O", "O", "Ga", "Ga", "Ga", "Ga", "O", "O", "O", "O", "O", "O", "O", "O", "Ga", "Ga", "Ga", "Ga", "O", "O", "O", "O", "Ga", "Ga", "Ga", "Ga", "O", "O", "O", "O", "O", "O", "O", "O", "Ga", "Ga", "Ga", "Ga", "O", "O", "O", "O", "Ga", "Ga", "Ga", "Ga", "O", "O", "O", "O", "Zn", "Zn", "Zn", "Ni", "Zn", "Zn", "Ni", "Zn", "Zn", "Ni", "Ni", "Ni", "Ni", "Ni", "Zn", "Zn", "Zn", "Zn", "Zn", "Ni", "Ni", "Ni", "Zn", "Ni", "Zn", "Ni", "Zn", "Ni", "Zn", "Ni", "Zn", "Ni", "Zn", "Ni", "Zn", "Ni", "Zn", "Ni", "Zn", "Ni", "Zn", "Ni", "Zn", "Ni", "Zn", "Ni", "Zn", "Ni", "Zn", "Ni", "Zn", "Ni", "Zn", "Ni", "Zn", "Ni", "Zn", "Ni", "Zn"], "cartesian_positions_angstrom": [[-1.231, 2.73, -14.472], [-11.914, 4.887, -14.426], [-5.814, 4.86, -14.368], [-8.074, 5.922, -14.362], [-9.607, 3.883, -14.325], [-3.546, 3.846, -14.363], [-5.04, 1.791, -14.296], [-7.324, 2.74, -14.28], [-2.036, 5.851, -14.276], [-11.112, 1.689, -14.222], [-2.766, 0.742, -14.212], [-8.839, 0.718, -14.152], [-1.598, 4.088, -12.626], [-11.502, 3.391, -12.549], [-4.601, 0.235, -12.477], [-5.545, 3.388, -12.448], [-7.647, 4.446, -12.494], [-10.686, 0.086, -12.413], [-3.332, 2.392, -12.34], [-6.993, 1.199, -12.35], [-9.179, 2.554, -12.408], [-0.992, 1.409, -12.334], [-9.878, 5.083, -12.127], [-3.838, 5.172, -12.242], [-1.518, 0.252, -10.759], [-7.615, 0.207, -10.725], [-4.568, 0.196, -10.623], [-10.644, 0.15, -10.554], [-1.5, 3.517, -10.31], [-4.656, 3.412, -10.201], [-10.579, 3.468, -10.216], [-7.555, 3.373, -10.206], [-9.097, 2.365, -9.909], [-3.054, 2.424, -9.969], [-12.134, 2.438, -9.893], [-6.108, 2.34, -9.694], [-3.047, 0.532, -9.496], [-9.12, 0.485, -9.465], [-6.076, 0.44, -9.469], [-12.154, 0.52, -9.464], [-4.551, 4.725, -8.838], [-7.601, 4.69, -8.838], [-1.542, 4.722, -8.827], [-10.614, 4.71, -8.798], [-1.525, 0.662, -8.129], [-7.6, 0.623, -8.089], [-4.545, 0.629, -8.07], [-10.638, 0.643, -8.055], [-3.038, 4.857, -7.451], [-12.164, 4.871, -7.424], [-6.064, 4.87, -7.415], [-9.12, 4.858, -7.411], [-9.109, 2.951, -7.105], [-3.045, 2.949, -7.121], [-12.156, 2.965, -7.092], [-6.074, 2.973, -7.046], [-7.589, 1.969, -6.797], [-1.522, 1.982, -6.803], [-4.56, 1.972, -6.787], [-10.636, 1.986, -6.78], [-1.533, 5.211, -6.26], [-10.638, 5.208, -6.252], [-7.596, 5.216, -6.26], [-4.541, 5.216, -6.26], [-10.634, 1.501, -5.015], [-7.597, 1.495, -5.023], [-4.556, 1.494, -5.017], [-1.52, 1.505, -5.029], [-1.519, 4.751, -4.484], [-10.634, 4.751, -4.484], [-7.596, 4.751, -4.484], [-4.557, 4.751, -4.484], [-12.153, 3.757, -4.196], [-9.115, 3.757, -4.196], [-6.076, 3.757, -4.196], [-3.038, 3.757, -4.196], [-12.153, 1.848, -3.866], [-9.115, 1.848, -3.866], [-6.076, 1.848, -3.866], [-3.038, 1.848, -3.866], [-1.519, 6.085, -3.178], [-10.634, 6.085, -3.178], [-7.596, 6.085, -3.178], [-4.557, 6.085, -3.178], [-10.634, 2.013, -2.462], [-7.596, 2.013, -2.462], [-4.557, 2.013, -2.462], [-1.519, 2.013, -2.462], [-10.634, 0.123, -1.775], [-7.596, 0.123, -1.775], [-4.557, 0.123, -1.775], [-1.519, 0.123, -1.775], [-12.153, 4.341, -1.445], [-9.115, 4.341, -1.445], [-6.076, 4.341, -1.445], [-3.038, 4.341, -1.445], [-10.634, 3.348, -1.156], [-7.596, 3.348, -1.156], [-4.557, 3.348, -1.156], [-1.519, 3.348, -1.156], [-12.153, 0.476, -0.616], [-9.115, 0.476, -0.616], [-6.076, 0.476, -0.616], [-3.038, 0.476, -0.616], [-10.634, 2.88, 0.616], [-7.596, 2.88, 0.616], [-4.557, 2.88, 0.616], [-1.519, 2.88, 0.616], [-12.153, 0.008, 1.156], [-9.115, 0.008, 1.156], [-6.076, 0.008, 1.156], [-3.038, 0.008, 1.156], [-12.153, 5.143, 1.445], [-9.115, 5.143, 1.445], [-6.076, 5.143, 1.445], [-3.038, 5.143, 1.445], [-12.153, 3.233, 1.775], [-9.115, 3.233, 1.775], [-6.076, 3.233, 1.775], [-3.038, 3.233, 1.775], [-12.153, 1.343, 2.462], [-9.115, 1.343, 2.462], [-6.076, 1.343, 2.462], [-3.038, 1.343, 2.462], [-10.634, 3.399, 3.178], [-7.596, 3.399, 3.178], [-4.557, 3.399, 3.178], [-1.519, 3.399, 3.178], [-10.634, 1.509, 3.866], [-7.596, 1.509, 3.866], [-4.557, 1.509, 3.866], [-1.519, 1.509, 3.866], [-12.153, 5.727, 4.196], [-9.115, 5.727, 4.196], [-6.076, 5.727, 4.196], [-3.038, 5.727, 4.196], [-10.634, 4.734, 4.484], [-7.596, 4.734, 4.484], [-4.557, 4.734, 4.484], [-1.519, 4.734, 4.484], [-12.151, 1.857, 5.018], [-9.114, 1.846, 5.03], [-6.08, 1.861, 5.012], [-3.034, 1.864, 5.023], [-10.616, 4.27, 6.26], [-7.601, 4.253, 6.249], [-4.545, 4.255, 6.253], [-1.511, 4.285, 6.261], [-6.064, 1.363, 6.775], [-9.107, 1.354, 6.799], [-12.148, 1.384, 6.79], [-3.037, 1.399, 6.805], [-4.545, 0.369, 7.005], [-10.634, 0.383, 7.093], [-1.519, 0.409, 7.1], [-7.581, 0.388, 7.114], [-6.074, 4.601, 7.401], [-3.031, 4.635, 7.418], [-12.14, 4.606, 7.427], [-9.097, 4.604, 7.439], [-6.076, 2.707, 8.057], [-12.142, 2.726, 8.07], [-3.012, 2.755, 8.091], [-9.086, 2.678, 8.119], [-10.584, 4.74, 8.831], [-7.574, 4.717, 8.812], [-4.55, 4.782, 8.824], [-1.535, 4.804, 8.851], [-10.613, 2.841, 9.467], [-7.559, 2.766, 9.47], [-4.551, 2.895, 9.449], [-1.539, 2.931, 9.529], [-4.498, 1.002, 9.598], [-10.572, 0.944, 9.848], [-1.558, 1.03, 9.872], [-7.504, 0.872, 9.948], [-7.408, 6.02, 10.159], [-1.539, 6.14, 10.199], [-4.599, 6.098, 10.205], [-10.595, 5.953, 10.288], [-12.13, 3.192, 10.587], [-6.058, 3.101, 10.63], [-3.102, 3.181, 10.762], [-9.046, 3.039, 10.774], [-8.096, 4.15, 12.212], [-3.848, 4.586, 12.198], [-9.435, 1.717, 12.286], [-6.162, 5.797, 12.28], [-3.409, 1.942, 12.315], [-7.012, 0.744, 12.346], [-1.208, 0.599, 12.373], [-11.918, 3.052, 12.429], [-12.69, 5.726, 12.446], [-5.802, 2.992, 12.455], [-10.38, 5.234, 12.572], [-11.472, 1.39, 14.161], [-3.002, 0.31, 14.163], [-7.612, 2.403, 14.168], [-1.582, 2.42, 14.171], [-9.888, 3.394, 14.222], [-5.31, 1.287, 14.199], [-2.298, 5.302, 14.263], [-6.106, 4.452, 14.318], [-8.391, 5.399, 14.33], [-3.915, 3.353, 14.321], [-12.117, 4.404, 14.423], [-9.165, 0.42, 14.438], [-5.684, 2.846, 16.185], [-3.428, 1.81, 16.142], [-6.502, 5.962, 16.178], [-4.206, 4.947, 16.155], [-10.243, 4.897, 16.187], [-7.961, 3.848, 16.166], [-1.922, 3.862, 16.176], [-11.799, 2.814, 16.185], [-9.53, 1.922, 16.225], [-7.241, 0.894, 16.147], [-1.169, 0.839, 16.123], [-12.57, 6.008, 16.168], [-7.612, 2.358, 18.109], [-5.333, 1.341, 18.108], [-8.364, 5.439, 18.022], [-6.087, 4.409, 18.056], [-12.18, 4.409, 18.026], [-9.89, 3.392, 18.074], [-3.805, 3.378, 18.048], [-1.538, 2.341, 18.066], [-11.403, 1.348, 18.122], [-9.128, 0.322, 18.068], [-3.064, 0.326, 18.061], [-2.301, 5.447, 18.035], [-9.519, 1.881, 19.962], [-7.202, 0.778, 19.986], [-10.257, 4.866, 19.922], [-7.983, 3.955, 19.946], [-1.945, 3.913, 19.924], [-11.815, 2.924, 19.977], [-5.719, 2.922, 19.977], [-3.442, 1.837, 19.979], [-1.145, 0.822, 19.962], [-12.546, 5.892, 19.985], [-6.447, 5.907, 20.011], [-4.197, 4.935, 19.941]]}}], "notes_on_the_results": {"notes": ["the search could add or remove atoms at the chemical potentials given, as if from a reservoir, and the interface energy includes what that gained; had the two crystals been their only source, with pure elements left over, the same cells would give 1.79 J/m², or less if those elements reacted in turn", "the valence edge is the highest level on the k-mesh, without spin–orbit coupling, so the gap and the hole barrier may be a little over this method's converged values"]}, "run_times": ["structure search with the learned potential PET-MAD, 6 runs (242 to 261 atoms): 924 to 1,599 s each on 16 vCPUs (AMD EPYC, Intel Xeon).", "r²SCAN relaxation, 4 runs (242 to 250 atoms): 800 to 1,383 s each on 16 vCPUs (Intel Xeon).", "r²SCAN single point (250 atoms): 4,486 s on 16 vCPUs (Intel Xeon).", "r²SCAN single point, 2 runs (243 atoms): 476 to 705 s each on 16 vCPUs (Intel Xeon).", "r²SCAN single point (242 atoms): 586 s on 60 vCPUs (Intel Xeon)."]}